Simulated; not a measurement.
{"series": "The resistance that Ti adds to conductors' grain boundaries", "what_changes": "the conductor and its boundary, and with them the coverage, which is the calculated one nearest 3 guests per nm²", "about": "These values are gathered from the members' own records, and the series may have further members that aren't given here. A pair of members is compared in the methods that have both. The methods disagree on it if two put it in opposite orders, each by more than any stated margin, and it's otherwise too close to tell if one is within that margin. Signs are counted likewise. A percentage is null where the mean size is within the margin. Agreement between methods doesn't show that they're right.", "quantities": [{"quantity": "the added specific resistance, in fΩ m²", "methods_and_checks": [{"for": ["Ti at the Σ11 (113)[1-10] symmetric tilt boundary of Cu (fcc), 3.14 per nm²", "Ti at the Σ11 (332)[1-10] symmetric tilt boundary of Cu (fcc), 3.34 per nm²", "Ti at the Σ13 (320)[001] symmetric tilt boundary of Cu (fcc), 4.34 per nm²", "Ti at the Σ13 (431)[-111] symmetric tilt boundary of Cu (fcc), 3.07 per nm²", "Ti at the Σ13 (510)[001] symmetric tilt boundary of Cu (fcc), 3.07 per nm²", "Ti at the Σ17 (410)[001] symmetric tilt boundary of Cu (fcc), 3.79 per nm²", "Ti at the Σ19 (331)[1-10] symmetric tilt boundary of Cu (fcc), 3.59 per nm²", "Ti at the Σ27 (115)[1-10] symmetric tilt boundary of Cu (fcc), 3.01 per nm²", "Ti at the Σ3 (111)[1-10] symmetric tilt boundary of Cu (fcc), 3.01 per nm²", "Ti at the Σ3 (112)[1-10] symmetric tilt boundary of Cu (fcc), 3.19 per nm²", "Ti at the Σ5 (210)[001] symmetric tilt boundary of Cu (fcc), 3.5 per nm²", "Ti at the Σ5 (310)[001] symmetric tilt boundary of Cu (fcc), 2.47 per nm²", "Ti at the Σ7 (111) twist boundary of Cu (fcc), 2.58 per nm²", "Ti at the Σ7 (321)[-111] symmetric tilt boundary of Cu (fcc), 4.18 per nm²", "Ti at the Σ9 (114)[1-10] symmetric tilt boundary of Cu (fcc), 3.69 per nm²", "Ti at the Σ9 (221)[1-10] symmetric tilt boundary of Cu (fcc), 2.61 per nm²", "Ti at the (10-11)[1-210] symmetric tilt boundary of Ru (hcp), 2.53 per nm²", "Ti at the (10-12)[1-210] symmetric tilt boundary of Ru (hcp), 2.92 per nm²", "Ti at the (10-13)[1-210] symmetric tilt boundary of Ru (hcp), 2.25 per nm²", "Ti at the (11-21)[1-100] symmetric tilt boundary of Ru (hcp), 2.39 per nm²", "Ti at the (11-22)[1-100] symmetric tilt boundary of Ru (hcp), 4.23 per nm²", "Ti at the (11-23)[1-100] symmetric tilt boundary of Ru (hcp), 3.63 per nm²", "Ti at the (11-24)[1-100] symmetric tilt boundary of Ru (hcp), 3.1 per nm²", "Ti at the (20-21)[1-210] symmetric tilt boundary of Ru (hcp), 4.18 per nm²", "Ti at the (21-31) twin boundary of Ru (hcp), 3.21 per nm²", "Ti at the Σ11 (113)[1-10] symmetric tilt boundary of Al (fcc), 2.52 per nm²", "Ti at the Σ11 (113)[1-10] symmetric tilt boundary of Mo (bcc), 3.04 per nm²", "Ti at the Σ11 (113)[1-10] symmetric tilt boundary of Rh (fcc), 2.78 per nm²", "Ti at the Σ11 (332)[1-10] symmetric tilt boundary of Al (fcc), 2.67 per nm²", "Ti at the Σ11 (332)[1-10] symmetric tilt boundary of Mo (bcc), 4.3 per nm²", "Ti at the Σ13 (431)[-111] symmetric tilt boundary of Mo (bcc), 3.95 per nm²", "Ti at the Σ13 (510)[001] symmetric tilt boundary of Al (fcc), 2.46 per nm²", "Ti at the Σ13 (510)[001] symmetric tilt boundary of Mo (bcc), 3.95 per nm²", "Ti at the Σ17 (530)[001] symmetric tilt boundary of Mo (bcc), 3.46 per nm²", "Ti at the Σ19 (116)[1-10] symmetric tilt boundary of Mo (bcc), 3.27 per nm²", "Ti at the Σ19 (331)[1-10] symmetric tilt boundary of Al (fcc), 2.88 per nm²", "Ti at the Σ3 (110) twist boundary of Mo (bcc), 2.37 per nm²", "Ti at the Σ3 (111)[1-10] symmetric tilt boundary of Al (fcc), 2.89 per nm²", "Ti at the Σ3 (111)[1-10] symmetric tilt boundary of Mo (bcc), 2.91 per nm²", "Ti at the Σ3 (111)[1-10] symmetric tilt boundary of Rh (fcc), 3.2 per nm²", "Ti at the Σ3 (112)[1-10] symmetric tilt boundary of Al (fcc), 2.56 per nm²", "Ti at the Σ3 (112)[1-10] symmetric tilt boundary of Mo (bcc), 2.74 per nm²", "Ti at the Σ3 (112)[1-10] symmetric tilt boundary of Rh (fcc), 2.83 per nm²", "Ti at the Σ5 (001) twist boundary of Al (fcc), 2.51 per nm²", "Ti at the Σ5 (001) twist boundary of Mo (bcc), 2.01 per nm²", "Ti at the Σ5 (001) twist boundary of Rh (fcc), 2.77 per nm²", "Ti at the Σ5 (210)[001] symmetric tilt boundary of Al (fcc), 2.8 per nm²", "Ti at the Σ5 (210)[001] symmetric tilt boundary of Mo (bcc), 1.13 per nm²", "Ti at the Σ5 (210)[001] symmetric tilt boundary of Rh (fcc), 3.1 per nm²", "Ti at the Σ5 (310)[001] symmetric tilt boundary of Al (fcc), 3.96 per nm²", "Ti at the Σ5 (310)[001] symmetric tilt boundary of Mo (bcc), 3.19 per nm²", "Ti at the Σ5 (310)[001] symmetric tilt boundary of Rh (fcc), 4.38 per nm²", "Ti at the Σ7 (0001) twist boundary of Ru (hcp), 2.26 per nm²", "Ti at the Σ7 (21-30)[0001] symmetric tilt boundary of Ru (hcp), 3.28 per nm²", "Ti at the Σ7 (321)[-111] symmetric tilt boundary of Mo (bcc), 2.69 per nm²", "Ti at the Σ7 (321)[-111] symmetric tilt boundary of Rh (fcc), 3.7 per nm²", "Ti at the Σ9 (114)[1-10] symmetric tilt boundary of Mo (bcc), 2.37 per nm²", "Ti at the Σ9 (114)[1-10] symmetric tilt boundary of Rh (fcc), 3.26 per nm²", "Ti at the Σ9 (221)[1-10] symmetric tilt boundary of Mo (bcc), 3.36 per nm²", "Ti at the Σ9 (221)[1-10] symmetric tilt boundary of Rh (fcc), 2.31 per nm²", "Ti in place of Al at the (101)[010] symmetric tilt boundary of CuAl2 (θ phase), 4.34 per nm²", "Ti in place of Al at the (112)[1-10] symmetric tilt boundary of CuAl2 (θ phase), 1.21 per nm²", "Ti in place of Al at the (211) twin boundary of CuAl2 (θ phase), 2.71 per nm²", "Ti in place of Al at the Σ3 (111)[1-10] symmetric tilt boundary of NiAl (CsCl type), 3.52 per nm²", "Ti in place of Al at the Σ3 (111)[1-10] symmetric tilt boundary of RuAl (CsCl type), 3.24 per nm²", "Ti in place of Al at the Σ3 (112)[1-10] symmetric tilt boundary of Al3Sc (L12), 1.22 per nm²", "Ti in place of Al at the Σ3 (112)[1-10] symmetric tilt boundary of NiAl (CsCl type), 2.49 per nm²", "Ti in place of Al at the Σ3 (112)[1-10] symmetric tilt boundary of RuAl (CsCl type), 2.29 per nm²", "Ti in place of Al at the Σ5 (210)[001] symmetric tilt boundary of NiAl (CsCl type), 2.73 per nm²", "Ti in place of Al at the Σ5 (210)[001] symmetric tilt boundary of RuAl (CsCl type), 2.51 per nm²", "Ti in place of Al at the Σ5 (310)[001] symmetric tilt boundary of CuAl2 (θ phase), 2.2 per nm²", "Ti in place of Al at the Σ5 (310)[001] symmetric tilt boundary of NiAl (CsCl type), 3.86 per nm²", "Ti in place of Al at the Σ5 (310)[001] symmetric tilt boundary of RuAl (CsCl type), 3.55 per nm²", "Ti in place of Al at the Σ7 (321)[-111] symmetric tilt boundary of NiAl (CsCl type), 3.26 per nm²", "Ti in place of Al at the Σ7 (321)[-111] symmetric tilt boundary of RuAl (CsCl type), 3.0 per nm²", "Ti in place of Al at the Σ9 (221)[1-10] symmetric tilt boundary of NiAl (CsCl type), 4.06 per nm²", "Ti in place of Al at the Σ9 (221)[1-10] symmetric tilt boundary of RuAl (CsCl type), 3.75 per nm²", "Ti in place of Co at the Σ11 (113)[1-10] symmetric tilt boundary of CoSi2 (fluorite), 2.13 per nm²", "Ti in place of Co at the Σ3 (112)[1-10] symmetric tilt boundary of CoSi2 (fluorite), 2.89 per nm²", "Ti in place of Co at the Σ5 (310)[001] symmetric tilt boundary of CoSi2 (fluorite), 1.12 per nm²", "Ti in place of Co at the Σ9 (221)[1-10] symmetric tilt boundary of CoSi2 (fluorite), 2.36 per nm²", "Ti in place of Cu at the (101)[010] symmetric tilt boundary of CuAl2 (θ phase), 1.08 per nm²", "Ti in place of Cu at the (112)[1-10] symmetric tilt boundary of CuAl2 (θ phase), 1.21 per nm²", "Ti in place of Cu at the (211) twin boundary of CuAl2 (θ phase), 2.71 per nm²", "Ti in place of Cu at the Σ5 (310)[001] symmetric tilt boundary of CuAl2 (θ phase), 1.1 per nm²", "Ti in place of Mo at the (112)[1-10] symmetric tilt boundary of MoSi2 (C11b), 2.44 per nm²", "Ti in place of Ni at the (011) twin boundary of NiSi (MnP type), 3.01 per nm²", "Ti in place of Ni at the (101) twin boundary of NiSi (MnP type), 0.99 per nm²", "Ti in place of Ni at the (110) twin boundary of NiSi (MnP type), 2.94 per nm²", "Ti in place of Ni at the (111) twin boundary of NiSi (MnP type), 2.63 per nm²", "Ti in place of Ni at the Σ3 (111)[1-10] symmetric tilt boundary of NiAl (CsCl type), 3.52 per nm²", "Ti in place of Ni at the Σ3 (112)[1-10] symmetric tilt boundary of NiAl (CsCl type), 2.49 per nm²", "Ti in place of Ni at the Σ5 (210)[001] symmetric tilt boundary of NiAl (CsCl type), 2.73 per nm²", "Ti in place of Ni at the Σ5 (310)[001] symmetric tilt boundary of NiAl (CsCl type), 3.86 per nm²", "Ti in place of Ni at the Σ7 (321)[-111] symmetric tilt boundary of NiAl (CsCl type), 3.26 per nm²", "Ti in place of Ni at the Σ9 (221)[1-10] symmetric tilt boundary of NiAl (CsCl type), 4.06 per nm²", "Ti in place of Ru at the Σ3 (111)[1-10] symmetric tilt boundary of RuAl (CsCl type), 3.24 per nm²", "Ti in place of Ru at the Σ3 (112)[1-10] symmetric tilt boundary of RuAl (CsCl type), 2.29 per nm²", "Ti in place of Ru at the Σ5 (210)[001] symmetric tilt boundary of RuAl (CsCl type), 2.51 per nm²", "Ti in place of Ru at the Σ5 (310)[001] symmetric tilt boundary of RuAl (CsCl type), 3.55 per nm²", "Ti in place of Ru at the Σ7 (321)[-111] symmetric tilt boundary of RuAl (CsCl type), 3.0 per nm²", "Ti in place of Ru at the Σ9 (221)[1-10] symmetric tilt boundary of RuAl (CsCl type), 3.75 per nm²", "Ti in place of Sc at the Σ11 (113)[1-10] symmetric tilt boundary of Al3Sc (L12), 1.81 per nm²", "Ti in place of Sc at the Σ3 (112)[1-10] symmetric tilt boundary of Al3Sc (L12), 1.22 per nm²", "Ti in place of Sc at the Σ5 (210)[001] symmetric tilt boundary of Al3Sc (L12), 2.68 per nm²", "Ti in place of Sc at the Σ5 (310)[001] symmetric tilt boundary of Al3Sc (L12), 1.89 per nm²", "Ti in place of Si at the (011) twin boundary of NiSi (MnP type), 3.01 per nm²", "Ti in place of Si at the (011) twin boundary of TiSi2 (C54), 3.53 per nm²", "Ti in place of Si at the (101) twin boundary of NiSi (MnP type), 1.98 per nm²", "Ti in place of Si at the (101) twin boundary of TiSi2 (C54), 2.49 per nm²", "Ti in place of Si at the (110) twin boundary of NiSi (MnP type), 2.94 per nm²", "Ti in place of Si at the (111) twin boundary of NiSi (MnP type), 2.63 per nm²", "Ti in place of Si at the (112)[1-10] symmetric tilt boundary of MoSi2 (C11b), 1.22 per nm²", "Ti in place of Si at the (113) twin boundary of TiSi2 (C54), 2.79 per nm²", "Ti in place of Si at the (131) twin boundary of TiSi2 (C54), 2.74 per nm²", "Ti in place of Si at the Σ11 (113)[1-10] symmetric tilt boundary of CoSi2 (fluorite), 2.13 per nm²", "Ti in place of Si at the Σ3 (112)[1-10] symmetric tilt boundary of CoSi2 (fluorite), 2.89 per nm²", "Ti in place of Si at the Σ5 (310)[001] symmetric tilt boundary of CoSi2 (fluorite), 1.12 per nm²", "Ti in place of Si at the Σ9 (221)[1-10] symmetric tilt boundary of CoSi2 (fluorite), 2.36 per nm²"], "about": "Landauer transmission from plane-wave DFT, in r²SCAN, PBEsol and LAK (the meta-GGA of Lebeda, Aschebrock and Kümmel), across one flat, ordered boundary that r²SCAN relaxed from potentials' proposals. The resistance leaves out the perfect crystals' ballistic one. We found no usable measurement of what a known amount of an impurity adds to a boundary's resistance. On elemental metals' clean boundaries this method missed its lab check, as in earlier studies, since real polycrystals resisted up to several times as much. The guests are an ordered array, relaxed from the lowest site that a dilute search found."}, {"for": ["Ti at the Σ5 (001) twist boundary of Cu (fcc), 3.13 per nm²", "Ti in place of Al at the Σ11 (113)[1-10] symmetric tilt boundary of Al3Sc (L12), 1.81 per nm²", "Ti in place of Al at the Σ5 (210)[001] symmetric tilt boundary of Al3Sc (L12), 2.68 per nm²", "Ti in place of Al at the Σ5 (310)[001] symmetric tilt boundary of Al3Sc (L12), 1.89 per nm²"], "about": "The resistance leaves out the perfect crystals' ballistic one. We found no usable measurement of what a known amount of an impurity adds to a boundary's resistance. On elemental metals' clean boundaries this method missed its lab check, as in earlier studies, since real polycrystals resisted up to several times as much. The guests are an ordered array, relaxed from the lowest site that a dilute search found."}, {"for": ["Ti at the Σ11 (113)[1-10] symmetric tilt boundary of Ir (fcc), 2.72 per nm²", "Ti at the Σ3 (111)[1-10] symmetric tilt boundary of Ir (fcc), 3.12 per nm²", "Ti at the Σ3 (111)[1-10] symmetric tilt boundary of W (bcc), 2.87 per nm²", "Ti at the Σ3 (112)[1-10] symmetric tilt boundary of Ir (fcc), 2.76 per nm²", "Ti at the Σ3 (112)[1-10] symmetric tilt boundary of W (bcc), 2.71 per nm²", "Ti at the Σ5 (001) twist boundary of Ir (fcc), 2.71 per nm²", "Ti at the Σ5 (210)[001] symmetric tilt boundary of Ir (fcc), 3.03 per nm²", "Ti at the Σ5 (210)[001] symmetric tilt boundary of W (bcc), 1.11 per nm²", "Ti at the Σ5 (310)[001] symmetric tilt boundary of Ir (fcc), 4.28 per nm²", "Ti at the Σ5 (310)[001] symmetric tilt boundary of W (bcc), 3.15 per nm²", "Ti at the Σ7 (321)[-111] symmetric tilt boundary of Ir (fcc), 3.62 per nm²", "Ti at the Σ9 (114)[1-10] symmetric tilt boundary of Ir (fcc), 3.19 per nm²", "Ti at the Σ9 (114)[1-10] symmetric tilt boundary of W (bcc), 2.35 per nm²", "Ti at the Σ9 (221)[1-10] symmetric tilt boundary of Ir (fcc), 2.25 per nm²", "Ti at the Σ9 (221)[1-10] symmetric tilt boundary of W (bcc), 1.11 per nm²"], "about": "Landauer transmission from plane-wave DFT, in r²SCAN, PBEsol, LAK (the meta-GGA of Lebeda, Aschebrock and Kümmel) and PBEsol+SOC (with spin–orbit coupling), across one flat, ordered boundary that r²SCAN relaxed from potentials' proposals. The resistance leaves out the perfect crystals' ballistic one. We found no usable measurement of what a known amount of an impurity adds to a boundary's resistance. On elemental metals' clean boundaries this method missed its lab check, as in earlier studies, since real polycrystals resisted up to several times as much. The guests are an ordered array, relaxed from the lowest site that a dilute search found."}], "members": [{"member": "Ti at the Σ11 (113)[1-10] symmetric tilt boundary of Cu (fcc), 3.14 per nm²", "note": "The clean boundary has 0.065 fΩ m² in r²SCAN. In r²SCAN and PBEsol and LAK this cell or the clean one lacks the second, refined self-consistent run, so their difference is less sure.", "r²SCAN": 0.612, "PBEsol": 0.611, "LAK": 0.622}, {"member": "Ti at the Σ11 (332)[1-10] symmetric tilt boundary of Cu (fcc), 3.34 per nm²", "note": "The clean boundary has 0.183 fΩ m² in r²SCAN. In r²SCAN and PBEsol and LAK this cell or the clean one lacks the second, refined self-consistent run, so their difference is less sure.", "r²SCAN": 0.231, "PBEsol": 0.235, "LAK": 0.232}, {"member": "Ti at the Σ13 (320)[001] symmetric tilt boundary of Cu (fcc), 4.34 per nm²", "note": "The clean boundary has 0.117 fΩ m² in r²SCAN. In r²SCAN and PBEsol and LAK this cell or the clean one lacks the second, refined self-consistent run, so their difference is less sure.", "r²SCAN": 0.557, "PBEsol": 0.574, "LAK": 0.55}, {"member": "Ti at the Σ13 (431)[-111] symmetric tilt boundary of Cu (fcc), 3.07 per nm²", "note": "The clean boundary has 0.141 fΩ m² in r²SCAN. In r²SCAN and PBEsol and LAK this cell or the clean one lacks the second, refined self-consistent run, so their difference is less sure.", "r²SCAN": 0.344, "PBEsol": 0.356, "LAK": 0.333}, {"member": "Ti at the Σ13 (510)[001] symmetric tilt boundary of Cu (fcc), 3.07 per nm²", "note": "The clean boundary has 0.112 fΩ m² in r²SCAN. In r²SCAN and PBEsol and LAK this cell or the clean one lacks the second, refined self-consistent run, so their difference is less sure.", "r²SCAN": 0.219, "PBEsol": 0.224, "LAK": 0.22}, {"member": "Ti at the Σ17 (410)[001] symmetric tilt boundary of Cu (fcc), 3.79 per nm²", "note": "The clean boundary has 0.129 fΩ m² in r²SCAN. In r²SCAN and PBEsol and LAK this cell or the clean one lacks the second, refined self-consistent run, so their difference is less sure.", "r²SCAN": 0.288, "PBEsol": 0.293, "LAK": 0.286}, {"member": "Ti at the Σ19 (331)[1-10] symmetric tilt boundary of Cu (fcc), 3.59 per nm²", "note": "The clean boundary has 0.255 fΩ m² in r²SCAN. In r²SCAN and PBEsol and LAK this cell or the clean one lacks the second, refined self-consistent run, so their difference is less sure.", "r²SCAN": 0.279, "PBEsol": 0.28, "LAK": 0.283}, {"member": "Ti at the Σ27 (115)[1-10] symmetric tilt boundary of Cu (fcc), 3.01 per nm²", "note": "The clean boundary has 0.121 fΩ m² in r²SCAN. The bicrystal in which it was searched was distorted even in its grains' middles, so thicker grains may have another form. In r²SCAN and PBEsol and LAK this cell or the clean one lacks the second, refined self-consistent run, so their difference is less sure.", "r²SCAN": 0.251, "PBEsol": 0.257, "LAK": 0.253}, {"member": "Ti at the Σ3 (111)[1-10] symmetric tilt boundary of Cu (fcc), 3.01 per nm²", "note": "The clean boundary has 0.0251 fΩ m² in r²SCAN. In r²SCAN the guest hardly binds to this boundary, if at all, so it wouldn't gather there. Its site lies 2.0 Å from the plane. In r²SCAN and PBEsol and LAK this cell or the clean one lacks the second, refined self-consistent run, so their difference is less sure.", "r²SCAN": 0.496, "PBEsol": 0.502, "LAK": 0.496}, {"member": "Ti at the Σ3 (112)[1-10] symmetric tilt boundary of Cu (fcc), 3.19 per nm²", "note": "The clean boundary has 0.105 fΩ m² in r²SCAN. In r²SCAN and PBEsol and LAK this cell or the clean one lacks the second, refined self-consistent run, so their difference is less sure.", "r²SCAN": 0.377, "PBEsol": 0.374, "LAK": 0.378}, {"member": "Ti at the Σ5 (001) twist boundary of Cu (fcc), 3.13 per nm²", "r²SCAN": 0.534, "PBEsol": 0.552, "LDA": 0.558}, {"member": "Ti at the Σ5 (210)[001] symmetric tilt boundary of Cu (fcc), 3.5 per nm²", "note": "The clean boundary has 0.141 fΩ m² in r²SCAN. From its start at the searched site the grains slid by 0.9 Å, and neighbours' distances changed by up to 0.6 Å. So the boundary has changed its form, and the added resistance includes that. In r²SCAN and PBEsol and LAK this cell or the clean one lacks the second, refined self-consistent run, so their difference is less sure.", "r²SCAN": 0.344, "PBEsol": 0.345, "LAK": 0.346}, {"member": "Ti at the Σ5 (310)[001] symmetric tilt boundary of Cu (fcc), 2.47 per nm²", "note": "The clean boundary has 0.153 fΩ m² in r²SCAN. In r²SCAN and PBEsol and LAK this cell or the clean one lacks the second, refined self-consistent run, so their difference is less sure.", "r²SCAN": 0.312, "PBEsol": 0.319, "LAK": 0.307}, {"member": "Ti at the Σ7 (111) twist boundary of Cu (fcc), 2.58 per nm²", "note": "The clean boundary has 0.104 fΩ m² in r²SCAN. From its start at the searched site the grains slid by 1.0 Å, and neighbours' distances changed by up to 0.9 Å. So the boundary has changed its form, and the added resistance includes that. In r²SCAN and PBEsol and LAK this cell or the clean one lacks the second, refined self-consistent run, so their difference is less sure.", "r²SCAN": 0.329, "PBEsol": 0.333, "LAK": 0.332}, {"member": "Ti at the Σ7 (321)[-111] symmetric tilt boundary of Cu (fcc), 4.18 per nm²", "note": "The clean boundary has 0.157 fΩ m² in r²SCAN. From its start at the searched site the grains slid by 0.4 Å, and neighbours' distances changed by up to 0.3 Å. So the boundary has changed its form, and the added resistance includes that. In r²SCAN and PBEsol and LAK this cell or the clean one lacks the second, refined self-consistent run, so their difference is less sure.", "r²SCAN": 0.384, "PBEsol": 0.394, "LAK": 0.376}, {"member": "Ti at the Σ9 (114)[1-10] symmetric tilt boundary of Cu (fcc), 3.69 per nm²", "note": "The clean boundary has 0.118 fΩ m² in r²SCAN. Few or none of the search's random starts led straight to this form, so a lower one may well exist. In r²SCAN and PBEsol and LAK this cell or the clean one lacks the second, refined self-consistent run, so their difference is less sure.", "r²SCAN": 0.285, "PBEsol": 0.294, "LAK": 0.282}, {"member": "Ti at the Σ9 (221)[1-10] symmetric tilt boundary of Cu (fcc), 2.61 per nm²", "note": "The clean boundary has 0.25 fΩ m² in r²SCAN. In r²SCAN and PBEsol and LAK this cell or the clean one lacks the second, refined self-consistent run, so their difference is less sure.", "r²SCAN": 0.331, "PBEsol": 0.335, "LAK": 0.331}, {"member": "Ti at the (10-11)[1-210] symmetric tilt boundary of Ru (hcp), 2.53 per nm²", "note": "The clean boundary has 0.284 fΩ m² in r²SCAN. In r²SCAN and PBEsol and LAK this cell or the clean one lacks the second, refined self-consistent run, so their difference is less sure.", "r²SCAN": 0.15, "PBEsol": 0.147, "LAK": 0.155}, {"member": "Ti at the (10-12)[1-210] symmetric tilt boundary of Ru (hcp), 2.92 per nm²", "note": "The clean boundary has 0.544 fΩ m² in r²SCAN. In r²SCAN and PBEsol and LAK this cell or the clean one lacks the second, refined self-consistent run, so their difference is less sure. In the transmission's longer slab r²SCAN leaves a force of 0.13 eV/Å on a relaxed atom.", "r²SCAN": 0.022, "PBEsol": 0.025, "LAK": 0.02}, {"member": "Ti at the (10-13)[1-210] symmetric tilt boundary of Ru (hcp), 2.25 per nm²", "note": "The clean boundary has 0.319 fΩ m² in r²SCAN. In r²SCAN and PBEsol and LAK this cell or the clean one lacks the second, refined self-consistent run, so their difference is less sure. In the transmission's longer slab r²SCAN leaves a force of 0.14 eV/Å on a relaxed atom.", "r²SCAN": 0.12, "PBEsol": 0.117, "LAK": 0.125}, {"member": "Ti at the (11-21)[1-100] symmetric tilt boundary of Ru (hcp), 2.39 per nm²", "note": "The clean boundary has 0.396 fΩ m² in r²SCAN. In r²SCAN and PBEsol and LAK this cell or the clean one lacks the second, refined self-consistent run, so their difference is less sure.", "r²SCAN": 0.115, "PBEsol": 0.113, "LAK": 0.118}, {"member": "Ti at the (11-22)[1-100] symmetric tilt boundary of Ru (hcp), 4.23 per nm²", "note": "The clean boundary has 0.392 fΩ m² in r²SCAN. In r²SCAN and PBEsol and LAK this cell or the clean one lacks the second, refined self-consistent run, so their difference is less sure.", "r²SCAN": 0.205, "PBEsol": 0.201, "LAK": 0.213}, {"member": "Ti at the (11-23)[1-100] symmetric tilt boundary of Ru (hcp), 3.63 per nm²", "note": "The clean boundary has 0.649 fΩ m² in r²SCAN. In r²SCAN and PBEsol and LAK this cell or the clean one lacks the second, refined self-consistent run, so their difference is less sure. In the transmission's longer slab r²SCAN leaves a force of 0.11 eV/Å on a relaxed atom.", "r²SCAN": 0.002, "PBEsol": 0.003, "LAK": 0.007}, {"member": "Ti at the (11-24)[1-100] symmetric tilt boundary of Ru (hcp), 3.1 per nm²", "note": "The clean boundary has 0.743 fΩ m² in r²SCAN. In r²SCAN and PBEsol and LAK this cell or the clean one lacks the second, refined self-consistent run, so their difference is less sure. In the transmission's longer slab r²SCAN leaves a force of 0.19 eV/Å on a relaxed atom.", "r²SCAN": -0.048, "PBEsol": -0.052, "LAK": -0.039}, {"member": "Ti at the (20-21)[1-210] symmetric tilt boundary of Ru (hcp), 4.18 per nm²", "note": "The clean boundary has 0.466 fΩ m² in r²SCAN. In r²SCAN and PBEsol and LAK this cell or the clean one lacks the second, refined self-consistent run, so their difference is less sure. In the transmission's longer slab r²SCAN leaves a force of 0.17 eV/Å on a relaxed atom.", "r²SCAN": 0.173, "PBEsol": 0.164, "LAK": 0.179}, {"member": "Ti at the (21-31) twin boundary of Ru (hcp), 3.21 per nm²", "note": "The clean boundary has 0.767 fΩ m² in r²SCAN. In r²SCAN and PBEsol and LAK this cell or the clean one lacks the second, refined self-consistent run, so their difference is less sure.", "r²SCAN": 0.109, "PBEsol": 0.104, "LAK": 0.115}, {"member": "Ti at the Σ11 (113)[1-10] symmetric tilt boundary of Al (fcc), 2.52 per nm²", "note": "The clean boundary has 0.347 fΩ m² in r²SCAN. In r²SCAN and PBEsol and LAK this cell or the clean one lacks the second, refined self-consistent run, so their difference is less sure.", "r²SCAN": 0.267, "PBEsol": 0.258, "LAK": 0.266}, {"member": "Ti at the Σ11 (113)[1-10] symmetric tilt boundary of Ir (fcc), 2.72 per nm²", "note": "The clean boundary has 0.284 fΩ m² in r²SCAN. In r²SCAN the guest hardly binds to this boundary, if at all, so it wouldn't gather there. Its site lies 2.3 Å from the plane. In r²SCAN and PBEsol and LAK and PBEsol+SOC this cell or the clean one lacks the second, refined self-consistent run, so their difference is less sure.", "r²SCAN": 0.183, "PBEsol": 0.176, "LAK": 0.193, "PBEsol+SOC": 0.184}, {"member": "Ti at the Σ11 (113)[1-10] symmetric tilt boundary of Mo (bcc), 3.04 per nm²", "note": "The clean boundary has 0.858 fΩ m² in r²SCAN. In r²SCAN and PBEsol and LAK this cell or the clean one lacks the second, refined self-consistent run, so their difference is less sure. In the transmission's longer slab r²SCAN leaves a force of 0.16 eV/Å on a relaxed atom.", "r²SCAN": -0.041, "PBEsol": -0.04, "LAK": -0.04}, {"member": "Ti at the Σ11 (113)[1-10] symmetric tilt boundary of Rh (fcc), 2.78 per nm²", "note": "The clean boundary has 0.194 fΩ m² in r²SCAN. In r²SCAN and PBEsol and LAK this cell or the clean one lacks the second, refined self-consistent run, so their difference is less sure.", "r²SCAN": 0.115, "PBEsol": 0.116, "LAK": 0.114}, {"member": "Ti at the Σ11 (332)[1-10] symmetric tilt boundary of Al (fcc), 2.67 per nm²", "note": "The clean boundary has 0.367 fΩ m² in r²SCAN. In r²SCAN and PBEsol and LAK this cell or the clean one lacks the second, refined self-consistent run, so their difference is less sure.", "r²SCAN": 0.238, "PBEsol": 0.233, "LAK": 0.239}, {"member": "Ti at the Σ11 (332)[1-10] symmetric tilt boundary of Mo (bcc), 4.3 per nm²", "note": "The clean boundary has 0.914 fΩ m² in r²SCAN. In r²SCAN the guest hardly binds to this boundary, if at all, so it wouldn't gather there. Its site lies 0.7 Å from the plane. In r²SCAN and PBEsol and LAK this cell or the clean one lacks the second, refined self-consistent run, so their difference is less sure. In the transmission's longer slab r²SCAN leaves a force of 0.14 eV/Å on a relaxed atom.", "r²SCAN": -0.026, "PBEsol": -0.031, "LAK": -0.023}, {"member": "Ti at the Σ13 (431)[-111] symmetric tilt boundary of Mo (bcc), 3.95 per nm²", "note": "The clean boundary has 0.811 fΩ m² in r²SCAN. In r²SCAN the guest hardly binds to this boundary, if at all, so it wouldn't gather there. Its site lies 0.8 Å from the plane. In r²SCAN and PBEsol and LAK this cell or the clean one lacks the second, refined self-consistent run, so their difference is less sure. In the transmission's longer slab r²SCAN leaves a force of 0.11 eV/Å on a relaxed atom.", "r²SCAN": 0.034, "PBEsol": 0.029, "LAK": 0.044}, {"member": "Ti at the Σ13 (510)[001] symmetric tilt boundary of Al (fcc), 2.46 per nm²", "note": "The clean boundary has 0.298 fΩ m² in r²SCAN. In r²SCAN and PBEsol and LAK this cell or the clean one lacks the second, refined self-consistent run, so their difference is less sure.", "r²SCAN": 0.226, "PBEsol": 0.231, "LAK": 0.221}, {"member": "Ti at the Σ13 (510)[001] symmetric tilt boundary of Mo (bcc), 3.95 per nm²", "note": "The clean boundary has 0.588 fΩ m² in r²SCAN. In r²SCAN and PBEsol and LAK this cell or the clean one lacks the second, refined self-consistent run, so their difference is less sure.", "r²SCAN": 0.097, "PBEsol": 0.091, "LAK": 0.111}, {"member": "Ti at the Σ17 (530)[001] symmetric tilt boundary of Mo (bcc), 3.46 per nm²", "note": "The clean boundary has 0.861 fΩ m² in r²SCAN. In r²SCAN the guest hardly binds to this boundary, if at all, so it wouldn't gather there. Its site lies 3.0 Å from the plane, inside a grain. In r²SCAN and PBEsol and LAK this cell or the clean one lacks the second, refined self-consistent run, so their difference is less sure.", "r²SCAN": 0.177, "PBEsol": 0.165, "LAK": 0.196}, {"member": "Ti at the Σ19 (116)[1-10] symmetric tilt boundary of Mo (bcc), 3.27 per nm²", "note": "The clean boundary has 0.851 fΩ m² in r²SCAN. In r²SCAN and PBEsol and LAK this cell or the clean one lacks the second, refined self-consistent run, so their difference is less sure.", "r²SCAN": -0.113, "PBEsol": -0.111, "LAK": -0.13}, {"member": "Ti at the Σ19 (331)[1-10] symmetric tilt boundary of Al (fcc), 2.88 per nm²", "note": "The clean boundary has 0.373 fΩ m² in r²SCAN. In r²SCAN and PBEsol and LAK this cell or the clean one lacks the second, refined self-consistent run, so their difference is less sure.", "r²SCAN": 0.274, "PBEsol": 0.268, "LAK": 0.273}, {"member": "Ti at the Σ3 (110) twist boundary of Mo (bcc), 2.37 per nm²", "note": "The clean boundary has 0.76 fΩ m² in r²SCAN. In r²SCAN the guest hardly binds to this boundary, if at all, so it wouldn't gather there. Its site lies 3.4 Å from the plane, inside a grain. In r²SCAN and PBEsol and LAK this cell or the clean one lacks the second, refined self-consistent run, so their difference is less sure.", "r²SCAN": 0.091, "PBEsol": 0.08, "LAK": 0.099}, {"member": "Ti at the Σ3 (111)[1-10] symmetric tilt boundary of Al (fcc), 2.89 per nm²", "note": "The clean boundary has 0.136 fΩ m² in r²SCAN. In r²SCAN the guest hardly binds to this boundary, if at all, so it wouldn't gather there. Its site lies 0.0 Å from the plane. In r²SCAN and PBEsol and LAK this cell or the clean one lacks the second, refined self-consistent run, so their difference is less sure.", "r²SCAN": 0.332, "PBEsol": 0.319, "LAK": 0.334}, {"member": "Ti at the Σ3 (111)[1-10] symmetric tilt boundary of Ir (fcc), 3.12 per nm²", "note": "The clean boundary has 0.0979 fΩ m² in r²SCAN. In r²SCAN and PBEsol and LAK and PBEsol+SOC this cell or the clean one lacks the second, refined self-consistent run, so their difference is less sure.", "r²SCAN": 0.247, "PBEsol": 0.236, "LAK": 0.261, "PBEsol+SOC": 0.231}, {"member": "Ti at the Σ3 (111)[1-10] symmetric tilt boundary of Mo (bcc), 2.91 per nm²", "note": "The clean boundary has 0.787 fΩ m² in r²SCAN. In r²SCAN the guest hardly binds to this boundary, if at all, so it wouldn't gather there. Its site lies 1.8 Å from the plane. In r²SCAN and PBEsol and LAK this cell or the clean one lacks the second, refined self-consistent run, so their difference is less sure.", "r²SCAN": 0.017, "PBEsol": 0.006, "LAK": 0.04}, {"member": "Ti at the Σ3 (111)[1-10] symmetric tilt boundary of Rh (fcc), 3.2 per nm²", "note": "The clean boundary has 0.0737 fΩ m² in r²SCAN. In r²SCAN and PBEsol and LAK this cell or the clean one lacks the second, refined self-consistent run, so their difference is less sure.", "r²SCAN": 0.179, "PBEsol": 0.177, "LAK": 0.183}, {"member": "Ti at the Σ3 (111)[1-10] symmetric tilt boundary of W (bcc), 2.87 per nm²", "note": "The clean boundary has 1.47 fΩ m² in r²SCAN. In r²SCAN the guest hardly binds to this boundary, if at all, so it wouldn't gather there. Its site lies 0.0 Å from the plane. The methods differ by more than twofold on what the guest adds, so its size is unsettled. In r²SCAN and PBEsol and LAK and PBEsol+SOC this cell or the clean one lacks the second, refined self-consistent run, so their difference is less sure.", "r²SCAN": -0.02, "PBEsol": -0.04, "LAK": 0.0, "PBEsol+SOC": 0.15}, {"member": "Ti at the Σ3 (112)[1-10] symmetric tilt boundary of Al (fcc), 2.56 per nm²", "note": "The clean boundary has 0.339 fΩ m² in r²SCAN. From its start at the searched site the grains slid by 0.2 Å, and neighbours' distances changed by up to 1.2 Å. So the boundary has changed its form, and the added resistance includes that. In r²SCAN and PBEsol and LAK this cell or the clean one lacks the second, refined self-consistent run, so their difference is less sure. In the transmission's longer slab r²SCAN leaves a force of 0.13 eV/Å on a relaxed atom.", "r²SCAN": 0.291, "PBEsol": 0.279, "LAK": 0.291}, {"member": "Ti at the Σ3 (112)[1-10] symmetric tilt boundary of Ir (fcc), 2.76 per nm²", "note": "The clean boundary has 0.575 fΩ m² in r²SCAN. In r²SCAN and PBEsol and LAK and PBEsol+SOC this cell or the clean one lacks the second, refined self-consistent run, so their difference is less sure. In the transmission's longer slab r²SCAN leaves a force of 0.12 eV/Å on a relaxed atom.", "r²SCAN": 0.109, "PBEsol": 0.11, "LAK": 0.111, "PBEsol+SOC": 0.141}, {"member": "Ti at the Σ3 (112)[1-10] symmetric tilt boundary of Mo (bcc), 2.74 per nm²", "note": "The clean boundary has 0.66 fΩ m² in r²SCAN. In r²SCAN the guest hardly binds to this boundary, if at all, so it wouldn't gather there. Its site lies 0.0 Å from the plane. In r²SCAN and PBEsol and LAK this cell or the clean one lacks the second, refined self-consistent run, so their difference is less sure. In the transmission's longer slab r²SCAN leaves a force of 0.13 eV/Å on a relaxed atom.", "r²SCAN": 0.103, "PBEsol": 0.087, "LAK": 0.117}, {"member": "Ti at the Σ3 (112)[1-10] symmetric tilt boundary of Rh (fcc), 2.83 per nm²", "note": "The clean boundary has 0.368 fΩ m² in r²SCAN. In r²SCAN and PBEsol and LAK this cell or the clean one lacks the second, refined self-consistent run, so their difference is less sure.", "r²SCAN": 0.089, "PBEsol": 0.087, "LAK": 0.09}, {"member": "Ti at the Σ3 (112)[1-10] symmetric tilt boundary of W (bcc), 2.71 per nm²", "note": "The clean boundary has 0.995 fΩ m² in r²SCAN. In r²SCAN the guest hardly binds to this boundary, if at all, so it wouldn't gather there. Its site lies 0.0 Å from the plane. In r²SCAN and PBEsol and LAK and PBEsol+SOC this cell or the clean one lacks the second, refined self-consistent run, so their difference is less sure. In the transmission's longer slab r²SCAN leaves a force of 0.10 eV/Å on a relaxed atom.", "r²SCAN": 0.149, "PBEsol": 0.114, "LAK": 0.24, "PBEsol+SOC": 0.15}, {"member": "Ti at the Σ5 (001) twist boundary of Al (fcc), 2.51 per nm²", "note": "The clean boundary has 0.282 fΩ m² in r²SCAN. In r²SCAN and PBEsol and LAK this cell or the clean one lacks the second, refined self-consistent run, so their difference is less sure. In the transmission's longer slab r²SCAN leaves a force of 0.19 eV/Å on a relaxed atom.", "r²SCAN": 0.296, "PBEsol": 0.303, "LAK": 0.291}, {"member": "Ti at the Σ5 (001) twist boundary of Ir (fcc), 2.71 per nm²", "note": "The clean boundary has 0.604 fΩ m² in r²SCAN. In r²SCAN and PBEsol and LAK and PBEsol+SOC this cell or the clean one lacks the second, refined self-consistent run, so their difference is less sure.", "r²SCAN": 0.164, "PBEsol": 0.155, "LAK": 0.173, "PBEsol+SOC": 0.151}, {"member": "Ti at the Σ5 (001) twist boundary of Mo (bcc), 2.01 per nm²", "note": "The clean boundary has 1.12 fΩ m² in r²SCAN. In r²SCAN the guest hardly binds to this boundary, if at all, so it wouldn't gather there. Its site lies 0.0 Å from the plane. In r²SCAN and PBEsol and LAK this cell or the clean one lacks the second, refined self-consistent run, so their difference is less sure. In the transmission's longer slab r²SCAN leaves a force of 0.11 eV/Å on a relaxed atom.", "r²SCAN": 0.07, "PBEsol": 0.06, "LAK": 0.08}, {"member": "Ti at the Σ5 (001) twist boundary of Rh (fcc), 2.77 per nm²", "note": "The clean boundary has 0.398 fΩ m² in r²SCAN. From its start at the searched site the grains slid by 0.6 Å, and neighbours' distances changed by up to 0.6 Å. So the boundary has changed its form, and the added resistance includes that. In r²SCAN and PBEsol and LAK this cell or the clean one lacks the second, refined self-consistent run, so their difference is less sure.", "r²SCAN": 0.107, "PBEsol": 0.103, "LAK": 0.107}, {"member": "Ti at the Σ5 (210)[001] symmetric tilt boundary of Al (fcc), 2.8 per nm²", "note": "The clean boundary has 0.437 fΩ m² in r²SCAN. In r²SCAN and PBEsol and LAK this cell or the clean one lacks the second, refined self-consistent run, so their difference is less sure. In the transmission's longer slab r²SCAN leaves a force of 0.18 eV/Å on a relaxed atom.", "r²SCAN": 0.272, "PBEsol": 0.26, "LAK": 0.273}, {"member": "Ti at the Σ5 (210)[001] symmetric tilt boundary of Ir (fcc), 3.03 per nm²", "note": "The clean boundary has 0.456 fΩ m² in r²SCAN. In r²SCAN and PBEsol and LAK and PBEsol+SOC this cell or the clean one lacks the second, refined self-consistent run, so their difference is less sure.", "r²SCAN": 0.226, "PBEsol": 0.218, "LAK": 0.234, "PBEsol+SOC": 0.223}, {"member": "Ti at the Σ5 (210)[001] symmetric tilt boundary of Mo (bcc), 1.13 per nm²", "note": "The clean boundary has 0.946 fΩ m² in r²SCAN. In r²SCAN the guest hardly binds to this boundary, if at all, so it wouldn't gather there. Its site lies 3.6 Å from the plane, inside a grain. In r²SCAN and PBEsol and LAK this cell or the clean one lacks the second, refined self-consistent run, so their difference is less sure.", "r²SCAN": 0.034, "PBEsol": 0.034, "LAK": 0.038}, {"member": "Ti at the Σ5 (210)[001] symmetric tilt boundary of Rh (fcc), 3.1 per nm²", "note": "The clean boundary has 0.309 fΩ m² in r²SCAN. In r²SCAN and PBEsol and LAK this cell or the clean one lacks the second, refined self-consistent run, so their difference is less sure. In the transmission's longer slab r²SCAN leaves a force of 0.12 eV/Å on a relaxed atom.", "r²SCAN": 0.167, "PBEsol": 0.166, "LAK": 0.166}, {"member": "Ti at the Σ5 (210)[001] symmetric tilt boundary of W (bcc), 1.11 per nm²", "note": "The clean boundary has 1.41 fΩ m² in r²SCAN. In r²SCAN and PBEsol and LAK and PBEsol+SOC this cell or the clean one lacks the second, refined self-consistent run, so their difference is less sure. In the transmission's longer slab r²SCAN leaves a force of 0.14 eV/Å on a relaxed atom.", "r²SCAN": 0.07, "PBEsol": 0.05, "LAK": 0.12, "PBEsol+SOC": 0.06}, {"member": "Ti at the Σ5 (310)[001] symmetric tilt boundary of Al (fcc), 3.96 per nm²", "note": "The clean boundary has 0.345 fΩ m² in r²SCAN. In r²SCAN and PBEsol and LAK this cell or the clean one lacks the second, refined self-consistent run, so their difference is less sure.", "r²SCAN": 0.49, "PBEsol": 0.451, "LAK": 0.503}, {"member": "Ti at the Σ5 (310)[001] symmetric tilt boundary of Ir (fcc), 4.28 per nm²", "note": "The clean boundary has 0.789 fΩ m² in r²SCAN. In r²SCAN and PBEsol and LAK and PBEsol+SOC this cell or the clean one lacks the second, refined self-consistent run, so their difference is less sure. In the transmission's longer slab r²SCAN leaves a force of 0.11 eV/Å on a relaxed atom.", "r²SCAN": 0.182, "PBEsol": 0.184, "LAK": 0.182, "PBEsol+SOC": 0.185}, {"member": "Ti at the Σ5 (310)[001] symmetric tilt boundary of Mo (bcc), 3.19 per nm²", "note": "The clean boundary has 0.668 fΩ m² in r²SCAN. In r²SCAN the guest hardly binds to this boundary, if at all, so it wouldn't gather there. Its site lies 4.1 Å from the plane, inside a grain. In r²SCAN and PBEsol and LAK this cell or the clean one lacks the second, refined self-consistent run, so their difference is less sure.", "r²SCAN": 0.114, "PBEsol": 0.107, "LAK": 0.124}, {"member": "Ti at the Σ5 (310)[001] symmetric tilt boundary of Rh (fcc), 4.38 per nm²", "note": "The clean boundary has 0.525 fΩ m² in r²SCAN. In r²SCAN and PBEsol and LAK this cell or the clean one lacks the second, refined self-consistent run, so their difference is less sure. In the transmission's longer slab r²SCAN leaves a force of 0.12 eV/Å on a relaxed atom.", "r²SCAN": 0.14, "PBEsol": 0.136, "LAK": 0.146}, {"member": "Ti at the Σ5 (310)[001] symmetric tilt boundary of W (bcc), 3.15 per nm²", "note": "The clean boundary has 1.13 fΩ m² in r²SCAN. In r²SCAN the guest hardly binds to this boundary, if at all, so it wouldn't gather there. Its site lies 1.2 Å from the plane. In r²SCAN and PBEsol and LAK and PBEsol+SOC this cell or the clean one lacks the second, refined self-consistent run, so their difference is less sure.", "r²SCAN": 0.14, "PBEsol": 0.14, "LAK": 0.2, "PBEsol+SOC": 0.21}, {"member": "Ti at the Σ7 (0001) twist boundary of Ru (hcp), 2.26 per nm²", "note": "The clean boundary has 0.627 fΩ m² in r²SCAN. From its start at the searched site the grains slid by 0.7 Å, and neighbours' distances changed by up to 0.6 Å. So the boundary has changed its form, and the added resistance includes that. In r²SCAN and PBEsol and LAK this cell or the clean one lacks the second, refined self-consistent run, so their difference is less sure.", "r²SCAN": 0.051, "PBEsol": 0.051, "LAK": 0.054}, {"member": "Ti at the Σ7 (21-30)[0001] symmetric tilt boundary of Ru (hcp), 3.28 per nm²", "note": "The clean boundary has 0.576 fΩ m² in r²SCAN. In r²SCAN and PBEsol and LAK this cell or the clean one lacks the second, refined self-consistent run, so their difference is less sure.", "r²SCAN": 0.118, "PBEsol": 0.114, "LAK": 0.128}, {"member": "Ti at the Σ7 (321)[-111] symmetric tilt boundary of Ir (fcc), 3.62 per nm²", "note": "The clean boundary has 0.755 fΩ m² in r²SCAN. In r²SCAN the guest hardly binds to this boundary, if at all, so it wouldn't gather there. Its site lies 1.8 Å from the plane. In r²SCAN and PBEsol and LAK and PBEsol+SOC this cell or the clean one lacks the second, refined self-consistent run, so their difference is less sure.", "r²SCAN": 0.117, "PBEsol": 0.116, "LAK": 0.112, "PBEsol+SOC": 0.135}, {"member": "Ti at the Σ7 (321)[-111] symmetric tilt boundary of Mo (bcc), 2.69 per nm²", "note": "The clean boundary has 0.767 fΩ m² in r²SCAN. In r²SCAN the guest hardly binds to this boundary, if at all, so it wouldn't gather there. Its site lies 0.8 Å from the plane. In r²SCAN and PBEsol and LAK this cell or the clean one lacks the second, refined self-consistent run, so their difference is less sure. In the transmission's longer slab r²SCAN leaves a force of 0.11 eV/Å on a relaxed atom.", "r²SCAN": 0.103, "PBEsol": 0.094, "LAK": 0.108}, {"member": "Ti at the Σ7 (321)[-111] symmetric tilt boundary of Rh (fcc), 3.7 per nm²", "note": "The clean boundary has 0.503 fΩ m² in r²SCAN. In r²SCAN the guest hardly binds to this boundary, if at all, so it wouldn't gather there. Its site lies 1.8 Å from the plane. In r²SCAN and PBEsol and LAK this cell or the clean one lacks the second, refined self-consistent run, so their difference is less sure.", "r²SCAN": 0.127, "PBEsol": 0.125, "LAK": 0.13}, {"member": "Ti at the Σ9 (114)[1-10] symmetric tilt boundary of Ir (fcc), 3.19 per nm²", "note": "The clean boundary has 0.55 fΩ m² in r²SCAN. Few or none of the search's random starts led straight to this form, so a lower one may well exist. In r²SCAN and PBEsol and LAK and PBEsol+SOC this cell or the clean one lacks the second, refined self-consistent run, so their difference is less sure.", "r²SCAN": 0.19, "PBEsol": 0.187, "LAK": 0.199, "PBEsol+SOC": 0.194}, {"member": "Ti at the Σ9 (114)[1-10] symmetric tilt boundary of Mo (bcc), 2.37 per nm²", "note": "The clean boundary has 0.891 fΩ m² in r²SCAN. In r²SCAN and PBEsol and LAK this cell or the clean one lacks the second, refined self-consistent run, so their difference is less sure.", "r²SCAN": -0.022, "PBEsol": -0.02, "LAK": -0.029}, {"member": "Ti at the Σ9 (114)[1-10] symmetric tilt boundary of Rh (fcc), 3.26 per nm²", "note": "The clean boundary has 0.41 fΩ m² in r²SCAN. In r²SCAN and PBEsol and LAK this cell or the clean one lacks the second, refined self-consistent run, so their difference is less sure.", "r²SCAN": 0.141, "PBEsol": 0.143, "LAK": 0.138}, {"member": "Ti at the Σ9 (114)[1-10] symmetric tilt boundary of W (bcc), 2.35 per nm²", "note": "The clean boundary has 1.32 fΩ m² in r²SCAN. In r²SCAN and PBEsol and LAK and PBEsol+SOC this cell or the clean one lacks the second, refined self-consistent run, so their difference is less sure. In the transmission's longer slab r²SCAN leaves a force of 0.11 eV/Å on a relaxed atom.", "r²SCAN": -0.04, "PBEsol": -0.04, "LAK": -0.04, "PBEsol+SOC": -0.08}, {"member": "Ti at the Σ9 (221)[1-10] symmetric tilt boundary of Ir (fcc), 2.25 per nm²", "note": "The clean boundary has 0.634 fΩ m² in r²SCAN. In r²SCAN and PBEsol and LAK and PBEsol+SOC this cell or the clean one lacks the second, refined self-consistent run, so their difference is less sure.", "r²SCAN": 0.161, "PBEsol": 0.154, "LAK": 0.173, "PBEsol+SOC": 0.146}, {"member": "Ti at the Σ9 (221)[1-10] symmetric tilt boundary of Mo (bcc), 3.36 per nm²", "note": "The clean boundary has 0.894 fΩ m² in r²SCAN. In r²SCAN and PBEsol and LAK this cell or the clean one lacks the second, refined self-consistent run, so their difference is less sure. In the transmission's longer slab r²SCAN leaves a force of 0.10 eV/Å on a relaxed atom.", "r²SCAN": -0.077, "PBEsol": -0.057, "LAK": -0.09}, {"member": "Ti at the Σ9 (221)[1-10] symmetric tilt boundary of Rh (fcc), 2.31 per nm²", "note": "The clean boundary has 0.404 fΩ m² in r²SCAN. In r²SCAN and PBEsol and LAK this cell or the clean one lacks the second, refined self-consistent run, so their difference is less sure.", "r²SCAN": 0.118, "PBEsol": 0.116, "LAK": 0.119}, {"member": "Ti at the Σ9 (221)[1-10] symmetric tilt boundary of W (bcc), 1.11 per nm²", "note": "The clean boundary has 1.84 fΩ m² in r²SCAN. In r²SCAN and PBEsol and LAK and PBEsol+SOC this cell or the clean one lacks the second, refined self-consistent run, so their difference is less sure. In the transmission's longer slab r²SCAN leaves a force of 0.15 eV/Å on a relaxed atom.", "r²SCAN": 0.03, "PBEsol": 0.04, "LAK": 0.02, "PBEsol+SOC": 0.05}, {"member": "Ti in place of Al at the (101)[010] symmetric tilt boundary of CuAl2 (θ phase), 4.34 per nm²", "note": "The clean boundary has 0.669 fΩ m² in r²SCAN. In r²SCAN and PBEsol and LAK this cell or the clean one lacks the second, refined self-consistent run, so their difference is less sure.", "r²SCAN": 0.657, "PBEsol": 0.603, "LAK": 0.674}, {"member": "Ti in place of Al at the (112)[1-10] symmetric tilt boundary of CuAl2 (θ phase), 1.21 per nm²", "note": "The clean boundary has 0.588 fΩ m² in r²SCAN. Its disturbed atoms lie in separate layers, or spread over more than 9 Å, so it may include a fault beside the named boundary, and its values are those of the whole. Few or none of the search's random starts led straight to this form, so a lower one may well exist. In r²SCAN and PBEsol and LAK this cell or the clean one lacks the second, refined self-consistent run, so their difference is less sure.", "r²SCAN": 0.234, "PBEsol": 0.228, "LAK": 0.237}, {"member": "Ti in place of Al at the (211) twin boundary of CuAl2 (θ phase), 2.71 per nm²", "note": "The clean boundary has 0.914 fΩ m² in r²SCAN. Its disturbed atoms lie in separate layers, or spread over more than 9 Å, so it may include a fault beside the named boundary, and its values are those of the whole. From its start at the searched site the grains slid by 0.5 Å, and neighbours' distances changed by up to 0.2 Å. So the boundary has changed its form, and the added resistance includes that. In r²SCAN and PBEsol and LAK this cell or the clean one lacks the second, refined self-consistent run, so their difference is less sure.", "r²SCAN": 0.214, "PBEsol": 0.199, "LAK": 0.198}, {"member": "Ti in place of Al at the Σ11 (113)[1-10] symmetric tilt boundary of Al3Sc (L12), 1.81 per nm²", "r²SCAN": -0.22, "PBEsol": -0.05, "LDA": 0.09}, {"member": "Ti in place of Al at the Σ3 (111)[1-10] symmetric tilt boundary of NiAl (CsCl type), 3.52 per nm²", "note": "The clean boundary has 0.7 fΩ m² in r²SCAN. In r²SCAN and PBEsol and LAK this cell or the clean one lacks the second, refined self-consistent run, so their difference is less sure.", "r²SCAN": 0.23, "PBEsol": 0.24, "LAK": 0.215}, {"member": "Ti in place of Al at the Σ3 (111)[1-10] symmetric tilt boundary of RuAl (CsCl type), 3.24 per nm²", "note": "The clean boundary has 1.5 fΩ m² in r²SCAN. In r²SCAN the guest hardly binds to this boundary, if at all, so it wouldn't gather there. Its site lies 2.0 Å from the plane. In r²SCAN and PBEsol and LAK this cell or the clean one lacks the second, refined self-consistent run, so their difference is less sure.", "r²SCAN": -0.04, "PBEsol": -0.06, "LAK": -0.02}, {"member": "Ti in place of Al at the Σ3 (112)[1-10] symmetric tilt boundary of Al3Sc (L12), 1.22 per nm²", "note": "The clean boundary has 1.78 fΩ m² in r²SCAN. In r²SCAN and PBEsol and LAK this cell or the clean one lacks the second, refined self-consistent run, so their difference is less sure. In the transmission's longer slab r²SCAN leaves a force of 0.10 eV/Å on a relaxed atom.", "r²SCAN": -0.03, "PBEsol": -0.02, "LAK": -0.02}, {"member": "Ti in place of Al at the Σ3 (112)[1-10] symmetric tilt boundary of NiAl (CsCl type), 2.49 per nm²", "note": "The clean boundary has 0.291 fΩ m² in r²SCAN. In r²SCAN and PBEsol and LAK this cell or the clean one lacks the second, refined self-consistent run, so their difference is less sure.", "r²SCAN": 0.267, "PBEsol": 0.275, "LAK": 0.253}, {"member": "Ti in place of Al at the Σ3 (112)[1-10] symmetric tilt boundary of RuAl (CsCl type), 2.29 per nm²", "note": "The clean boundary has 0.655 fΩ m² in r²SCAN. In r²SCAN and PBEsol and LAK this cell or the clean one lacks the second, refined self-consistent run, so their difference is less sure.", "r²SCAN": 0.019, "PBEsol": 0.026, "LAK": 0.013}, {"member": "Ti in place of Al at the Σ5 (210)[001] symmetric tilt boundary of Al3Sc (L12), 2.68 per nm²", "r²SCAN": 0.78, "PBEsol": 0.89, "LDA": 1.14}, {"member": "Ti in place of Al at the Σ5 (210)[001] symmetric tilt boundary of NiAl (CsCl type), 2.73 per nm²", "note": "The clean boundary has 0.817 fΩ m² in r²SCAN. In r²SCAN and PBEsol and LAK this cell or the clean one lacks the second, refined self-consistent run, so their difference is less sure.", "r²SCAN": 0.178, "PBEsol": 0.189, "LAK": 0.183}, {"member": "Ti in place of Al at the Σ5 (210)[001] symmetric tilt boundary of RuAl (CsCl type), 2.51 per nm²", "note": "The clean boundary has 1.81 fΩ m² in r²SCAN. In r²SCAN the guest hardly binds to this boundary, if at all, so it wouldn't gather there. Its site lies 2.0 Å from the plane. In r²SCAN and PBEsol and LAK this cell or the clean one lacks the second, refined self-consistent run, so their difference is less sure. In the transmission's longer slab r²SCAN leaves a force of 0.16 eV/Å on a relaxed atom.", "r²SCAN": 0.11, "PBEsol": 0.08, "LAK": 0.15}, {"member": "Ti in place of Al at the Σ5 (310)[001] symmetric tilt boundary of Al3Sc (L12), 1.89 per nm²", "r²SCAN": 0.08, "PBEsol": 0.09, "LDA": 0.09}, {"member": "Ti in place of Al at the Σ5 (310)[001] symmetric tilt boundary of CuAl2 (θ phase), 2.2 per nm²", "note": "The clean boundary has 0.502 fΩ m² in r²SCAN. Its disturbed atoms lie in separate layers, or spread over more than 9 Å, so it may include a fault beside the named boundary, and its values are those of the whole. In r²SCAN and PBEsol and LAK this cell or the clean one lacks the second, refined self-consistent run, so their difference is less sure.", "r²SCAN": 0.331, "PBEsol": 0.364, "LAK": 0.321}, {"member": "Ti in place of Al at the Σ5 (310)[001] symmetric tilt boundary of NiAl (CsCl type), 3.86 per nm²", "note": "The clean boundary has 0.575 fΩ m² in r²SCAN. From its start at the searched site the grains slid by 0.4 Å, and neighbours' distances changed by up to 0.6 Å. So the boundary has changed its form, and the added resistance includes that. In r²SCAN and PBEsol and LAK this cell or the clean one lacks the second, refined self-consistent run, so their difference is less sure.", "r²SCAN": 0.324, "PBEsol": 0.294, "LAK": 0.336}, {"member": "Ti in place of Al at the Σ5 (310)[001] symmetric tilt boundary of RuAl (CsCl type), 3.55 per nm²", "note": "The clean boundary has 2.39 fΩ m² in r²SCAN. In r²SCAN the guest hardly binds to this boundary, if at all, so it wouldn't gather there. Its site lies 3.3 Å from the plane, inside a grain. In r²SCAN and PBEsol and LAK this cell or the clean one lacks the second, refined self-consistent run, so their difference is less sure. In the transmission's longer slab r²SCAN leaves a force of 0.12 eV/Å on a relaxed atom.", "r²SCAN": 0.13, "PBEsol": 0.11, "LAK": 0.14}, {"member": "Ti in place of Al at the Σ7 (321)[-111] symmetric tilt boundary of NiAl (CsCl type), 3.26 per nm²", "note": "The clean boundary has 0.739 fΩ m² in r²SCAN. In r²SCAN and PBEsol and LAK this cell or the clean one lacks the second, refined self-consistent run, so their difference is less sure.", "r²SCAN": 0.337, "PBEsol": 0.325, "LAK": 0.335}, {"member": "Ti in place of Al at the Σ7 (321)[-111] symmetric tilt boundary of RuAl (CsCl type), 3.0 per nm²", "note": "The clean boundary has 1.12 fΩ m² in r²SCAN. In r²SCAN the guest hardly binds to this boundary, if at all, so it wouldn't gather there. Its site lies 3.0 Å from the plane, inside a grain. In r²SCAN and PBEsol and LAK this cell or the clean one lacks the second, refined self-consistent run, so their difference is less sure.", "r²SCAN": 0.38, "PBEsol": 0.36, "LAK": 0.42}, {"member": "Ti in place of Al at the Σ9 (221)[1-10] symmetric tilt boundary of NiAl (CsCl type), 4.06 per nm²", "note": "The clean boundary has 1.11 fΩ m² in r²SCAN. Few or none of the search's random starts led straight to this form, so a lower one may well exist. In r²SCAN and PBEsol and LAK this cell or the clean one lacks the second, refined self-consistent run, so their difference is less sure.", "r²SCAN": 0.25, "PBEsol": 0.25, "LAK": 0.25}, {"member": "Ti in place of Al at the Σ9 (221)[1-10] symmetric tilt boundary of RuAl (CsCl type), 3.75 per nm²", "note": "The clean boundary has 0.85 fΩ m² in r²SCAN. In r²SCAN the guest hardly binds to this boundary, if at all, so it wouldn't gather there. Its site lies 0.1 Å from the plane. In r²SCAN and PBEsol and LAK this cell or the clean one lacks the second, refined self-consistent run, so their difference is less sure.", "r²SCAN": 0.174, "PBEsol": 0.184, "LAK": 0.147}, {"member": "Ti in place of Co at the Σ11 (113)[1-10] symmetric tilt boundary of CoSi2 (fluorite), 2.13 per nm²", "note": "The clean boundary has 1.99 fΩ m² in r²SCAN. From its start at the searched site the grains slid by 0.2 Å, and neighbours' distances changed by up to 1.0 Å. So the boundary has changed its form, and the added resistance includes that. In r²SCAN and PBEsol and LAK this cell or the clean one lacks the second, refined self-consistent run, so their difference is less sure.", "r²SCAN": 0.24, "PBEsol": 0.2, "LAK": 0.26}, {"member": "Ti in place of Co at the Σ3 (112)[1-10] symmetric tilt boundary of CoSi2 (fluorite), 2.89 per nm²", "note": "The clean boundary has 1.71 fΩ m² in r²SCAN. In r²SCAN and PBEsol and LAK this cell or the clean one lacks the second, refined self-consistent run, so their difference is less sure.", "r²SCAN": 0.23, "PBEsol": 0.28, "LAK": 0.18}, {"member": "Ti in place of Co at the Σ5 (310)[001] symmetric tilt boundary of CoSi2 (fluorite), 1.12 per nm²", "note": "The clean boundary has 2.35 fΩ m² in r²SCAN. Few or none of the search's random starts led straight to this form, so a lower one may well exist. The dilute search set a lower form aside, since the host changed in it or the guest left. In r²SCAN and PBEsol and LAK this cell or the clean one lacks the second, refined self-consistent run, so their difference is less sure.", "r²SCAN": 0.18, "PBEsol": 0.17, "LAK": 0.18}, {"member": "Ti in place of Co at the Σ9 (221)[1-10] symmetric tilt boundary of CoSi2 (fluorite), 2.36 per nm²", "note": "The clean boundary has 1.98 fΩ m² in r²SCAN. From its start at the searched site the grains slid by 0.5 Å, and neighbours' distances changed by up to 1.0 Å. So the boundary has changed its form, and the added resistance includes that. In r²SCAN and PBEsol and LAK this cell or the clean one lacks the second, refined self-consistent run, so their difference is less sure.", "r²SCAN": 0.41, "PBEsol": 0.4, "LAK": 0.4}, {"member": "Ti in place of Cu at the (101)[010] symmetric tilt boundary of CuAl2 (θ phase), 1.08 per nm²", "note": "The clean boundary has 0.669 fΩ m² in r²SCAN. In r²SCAN and PBEsol and LAK this cell or the clean one lacks the second, refined self-consistent run, so their difference is less sure.", "r²SCAN": 0.19, "PBEsol": 0.166, "LAK": 0.202}, {"member": "Ti in place of Cu at the (112)[1-10] symmetric tilt boundary of CuAl2 (θ phase), 1.21 per nm²", "note": "The clean boundary has 0.588 fΩ m² in r²SCAN. Its disturbed atoms lie in separate layers, or spread over more than 9 Å, so it may include a fault beside the named boundary, and its values are those of the whole. Few or none of the search's random starts led straight to this form, so a lower one may well exist. In r²SCAN and PBEsol and LAK this cell or the clean one lacks the second, refined self-consistent run, so their difference is less sure.", "r²SCAN": 0.205, "PBEsol": 0.215, "LAK": 0.204}, {"member": "Ti in place of Cu at the (211) twin boundary of CuAl2 (θ phase), 2.71 per nm²", "note": "The clean boundary has 0.914 fΩ m² in r²SCAN. Its disturbed atoms lie in separate layers, or spread over more than 9 Å, so it may include a fault beside the named boundary, and its values are those of the whole. The dilute search set a lower form aside, since the host changed in it or the guest left. From its start at the searched site the grains slid by 0.4 Å, and neighbours' distances changed by up to 0.3 Å. So the boundary has changed its form, and the added resistance includes that. In r²SCAN and PBEsol and LAK this cell or the clean one lacks the second, refined self-consistent run, so their difference is less sure.", "r²SCAN": 0.229, "PBEsol": 0.244, "LAK": 0.209}, {"member": "Ti in place of Cu at the Σ5 (310)[001] symmetric tilt boundary of CuAl2 (θ phase), 1.1 per nm²", "note": "The clean boundary has 0.502 fΩ m² in r²SCAN. Its disturbed atoms lie in separate layers, or spread over more than 9 Å, so it may include a fault beside the named boundary, and its values are those of the whole. The dilute search set a lower form aside, since the host changed in it or the guest left. In r²SCAN and PBEsol and LAK this cell or the clean one lacks the second, refined self-consistent run, so their difference is less sure.", "r²SCAN": 0.265, "PBEsol": 0.268, "LAK": 0.268}, {"member": "Ti in place of Mo at the (112)[1-10] symmetric tilt boundary of MoSi2 (C11b), 2.44 per nm²", "note": "The clean boundary has 14.8 fΩ m² in r²SCAN. In r²SCAN and PBEsol and LAK this cell or the clean one lacks the second, refined self-consistent run, so their difference is less sure. That matters more in this crystal. In the transmission's longer slab r²SCAN leaves a force of 0.11 eV/Å on a relaxed atom. In r²SCAN, PBEsol and LAK: a crystal has few channels. ", "r²SCAN": 12.2, "PBEsol": 12.3, "LAK": 13.5}, {"member": "Ti in place of Ni at the (011) twin boundary of NiSi (MnP type), 3.01 per nm²", "note": "The clean boundary has 1.84 fΩ m² in r²SCAN. The methods differ by more than twofold on what the guest adds, so its size is unsettled. In r²SCAN and PBEsol and LAK this cell or the clean one lacks the second, refined self-consistent run, so their difference is less sure.", "r²SCAN": -0.17, "PBEsol": -0.09, "LAK": -0.22}, {"member": "Ti in place of Ni at the (101) twin boundary of NiSi (MnP type), 0.99 per nm²", "note": "The clean boundary has 1.67 fΩ m² in r²SCAN. Few or none of the search's random starts led straight to this form, so a lower one may well exist. In r²SCAN and PBEsol and LAK this cell or the clean one lacks the second, refined self-consistent run, so their difference is less sure. In LAK: a crystal's potential in the slab strays from its bulk's by over 0.15 eV somewhere, so the slab may be too short.", "r²SCAN": 0.03, "PBEsol": 0.03, "LAK": 0.02}, {"member": "Ti in place of Ni at the (110) twin boundary of NiSi (MnP type), 2.94 per nm²", "note": "The clean boundary has 1.17 fΩ m² in r²SCAN. In r²SCAN and PBEsol and LAK this cell or the clean one lacks the second, refined self-consistent run, so their difference is less sure.", "r²SCAN": 0.9, "PBEsol": 0.85, "LAK": 1.0}, {"member": "Ti in place of Ni at the (111) twin boundary of NiSi (MnP type), 2.63 per nm²", "note": "The clean boundary has 1.55 fΩ m² in r²SCAN. In r²SCAN and PBEsol and LAK this cell or the clean one lacks the second, refined self-consistent run, so their difference is less sure.", "r²SCAN": 0.79, "PBEsol": 0.86, "LAK": 0.76}, {"member": "Ti in place of Ni at the Σ3 (111)[1-10] symmetric tilt boundary of NiAl (CsCl type), 3.52 per nm²", "note": "The clean boundary has 0.7 fΩ m² in r²SCAN. From its start at the searched site the grains slid by 0.3 Å, and neighbours' distances changed by up to 0.9 Å. So the boundary has changed its form, and the added resistance includes that. In r²SCAN and PBEsol and LAK this cell or the clean one lacks the second, refined self-consistent run, so their difference is less sure.", "r²SCAN": 0.98, "PBEsol": 0.929, "LAK": 1.01}, {"member": "Ti in place of Ni at the Σ3 (112)[1-10] symmetric tilt boundary of NiAl (CsCl type), 2.49 per nm²", "note": "The clean boundary has 0.291 fΩ m² in r²SCAN. In r²SCAN and PBEsol and LAK this cell or the clean one lacks the second, refined self-consistent run, so their difference is less sure.", "r²SCAN": 0.4, "PBEsol": 0.385, "LAK": 0.41}, {"member": "Ti in place of Ni at the Σ5 (210)[001] symmetric tilt boundary of NiAl (CsCl type), 2.73 per nm²", "note": "The clean boundary has 0.817 fΩ m² in r²SCAN. In r²SCAN and PBEsol and LAK this cell or the clean one lacks the second, refined self-consistent run, so their difference is less sure.", "r²SCAN": 0.607, "PBEsol": 0.587, "LAK": 0.637}, {"member": "Ti in place of Ni at the Σ5 (310)[001] symmetric tilt boundary of NiAl (CsCl type), 3.86 per nm²", "note": "The clean boundary has 0.575 fΩ m² in r²SCAN. In r²SCAN and PBEsol and LAK this cell or the clean one lacks the second, refined self-consistent run, so their difference is less sure.", "r²SCAN": 0.538, "PBEsol": 0.546, "LAK": 0.554}, {"member": "Ti in place of Ni at the Σ7 (321)[-111] symmetric tilt boundary of NiAl (CsCl type), 3.26 per nm²", "note": "The clean boundary has 0.739 fΩ m² in r²SCAN. In r²SCAN and PBEsol and LAK this cell or the clean one lacks the second, refined self-consistent run, so their difference is less sure.", "r²SCAN": 0.322, "PBEsol": 0.334, "LAK": 0.289}, {"member": "Ti in place of Ni at the Σ9 (221)[1-10] symmetric tilt boundary of NiAl (CsCl type), 4.06 per nm²", "note": "The clean boundary has 1.11 fΩ m² in r²SCAN. Few or none of the search's random starts led straight to this form, so a lower one may well exist. In r²SCAN and PBEsol and LAK this cell or the clean one lacks the second, refined self-consistent run, so their difference is less sure.", "r²SCAN": 0.09, "PBEsol": 0.07, "LAK": 0.09}, {"member": "Ti in place of Ru at the Σ3 (111)[1-10] symmetric tilt boundary of RuAl (CsCl type), 3.24 per nm²", "note": "The clean boundary has 1.5 fΩ m² in r²SCAN. In r²SCAN and PBEsol and LAK this cell or the clean one lacks the second, refined self-consistent run, so their difference is less sure.", "r²SCAN": 0.76, "PBEsol": 0.7, "LAK": 0.82}, {"member": "Ti in place of Ru at the Σ3 (112)[1-10] symmetric tilt boundary of RuAl (CsCl type), 2.29 per nm²", "note": "The clean boundary has 0.655 fΩ m² in r²SCAN. From its start at the searched site the grains slid by 0.4 Å, and neighbours' distances changed by up to 0.3 Å. So the boundary has changed its form, and the added resistance includes that. In r²SCAN and PBEsol and LAK this cell or the clean one lacks the second, refined self-consistent run, so their difference is less sure.", "r²SCAN": 0.46, "PBEsol": 0.462, "LAK": 0.463}, {"member": "Ti in place of Ru at the Σ5 (210)[001] symmetric tilt boundary of RuAl (CsCl type), 2.51 per nm²", "note": "The clean boundary has 1.81 fΩ m² in r²SCAN. From its start at the searched site the grains slid by 0.9 Å, and neighbours' distances changed by up to 0.8 Å. So the boundary has changed its form, and the added resistance includes that. In r²SCAN and PBEsol and LAK this cell or the clean one lacks the second, refined self-consistent run, so their difference is less sure. In the transmission's longer slab r²SCAN leaves a force of 0.16 eV/Å on a relaxed atom.", "r²SCAN": 0.9, "PBEsol": 0.85, "LAK": 0.97}, {"member": "Ti in place of Ru at the Σ5 (310)[001] symmetric tilt boundary of RuAl (CsCl type), 3.55 per nm²", "note": "The clean boundary has 2.39 fΩ m² in r²SCAN. In r²SCAN and PBEsol and LAK this cell or the clean one lacks the second, refined self-consistent run, so their difference is less sure. In the transmission's longer slab r²SCAN leaves a force of 0.11 eV/Å on a relaxed atom.", "r²SCAN": 0.3, "PBEsol": 0.33, "LAK": 0.32}, {"member": "Ti in place of Ru at the Σ7 (321)[-111] symmetric tilt boundary of RuAl (CsCl type), 3.0 per nm²", "note": "The clean boundary has 1.12 fΩ m² in r²SCAN. From its start at the searched site the grains slid by 0.3 Å, and neighbours' distances changed by up to 0.7 Å. So the boundary has changed its form, and the added resistance includes that. In r²SCAN and PBEsol and LAK this cell or the clean one lacks the second, refined self-consistent run, so their difference is less sure.", "r²SCAN": 0.36, "PBEsol": 0.36, "LAK": 0.37}, {"member": "Ti in place of Ru at the Σ9 (221)[1-10] symmetric tilt boundary of RuAl (CsCl type), 3.75 per nm²", "note": "The clean boundary has 0.85 fΩ m² in r²SCAN. In r²SCAN and PBEsol and LAK this cell or the clean one lacks the second, refined self-consistent run, so their difference is less sure.", "r²SCAN": 0.526, "PBEsol": 0.529, "LAK": 0.533}, {"member": "Ti in place of Sc at the Σ11 (113)[1-10] symmetric tilt boundary of Al3Sc (L12), 1.81 per nm²", "note": "The clean boundary has 1.74 fΩ m² in r²SCAN. In r²SCAN and PBEsol and LAK this cell or the clean one lacks the second, refined self-consistent run, so their difference is less sure.", "r²SCAN": -0.06, "PBEsol": -0.03, "LAK": -0.07}, {"member": "Ti in place of Sc at the Σ3 (112)[1-10] symmetric tilt boundary of Al3Sc (L12), 1.22 per nm²", "note": "The clean boundary has 1.78 fΩ m² in r²SCAN. In r²SCAN and PBEsol and LAK this cell or the clean one lacks the second, refined self-consistent run, so their difference is less sure. In the transmission's longer slab r²SCAN leaves a force of 0.10 eV/Å on a relaxed atom.", "r²SCAN": 0.04, "PBEsol": 0.04, "LAK": 0.04}, {"member": "Ti in place of Sc at the Σ5 (210)[001] symmetric tilt boundary of Al3Sc (L12), 2.68 per nm²", "note": "The clean boundary has 1.54 fΩ m² in r²SCAN. In r²SCAN and PBEsol and LAK this cell or the clean one lacks the second, refined self-consistent run, so their difference is less sure.", "r²SCAN": 0.14, "PBEsol": 0.17, "LAK": 0.11}, {"member": "Ti in place of Sc at the Σ5 (310)[001] symmetric tilt boundary of Al3Sc (L12), 1.89 per nm²", "note": "The clean boundary has 1.79 fΩ m² in r²SCAN. In r²SCAN and PBEsol and LAK this cell or the clean one lacks the second, refined self-consistent run, so their difference is less sure.", "r²SCAN": -0.05, "PBEsol": -0.05, "LAK": -0.05}, {"member": "Ti in place of Si at the (011) twin boundary of NiSi (MnP type), 3.01 per nm²", "note": "The clean boundary has 1.84 fΩ m² in r²SCAN. In r²SCAN the guest hardly binds to this boundary, if at all, so it wouldn't gather there. Its site lies 1.1 Å from the plane. From its start at the searched site the grains slid by 0.9 Å, and neighbours' distances changed by up to 0.5 Å. So the boundary has changed its form, and the added resistance includes that. In r²SCAN and PBEsol and LAK this cell or the clean one lacks the second, refined self-consistent run, so their difference is less sure.", "r²SCAN": 0.75, "PBEsol": 0.7, "LAK": 0.77}, {"member": "Ti in place of Si at the (011) twin boundary of TiSi2 (C54), 3.53 per nm²", "note": "The clean boundary has 0.827 fΩ m² in r²SCAN. In r²SCAN and PBEsol and LAK this cell or the clean one lacks the second, refined self-consistent run, so their difference is less sure.", "r²SCAN": 0.886, "PBEsol": 0.914, "LAK": 0.894}, {"member": "Ti in place of Si at the (101) twin boundary of NiSi (MnP type), 1.98 per nm²", "note": "The clean boundary has 1.67 fΩ m² in r²SCAN. Few or none of the search's random starts led straight to this form, so a lower one may well exist. In r²SCAN and PBEsol and LAK this cell or the clean one lacks the second, refined self-consistent run, so their difference is less sure.", "r²SCAN": 0.45, "PBEsol": 0.46, "LAK": 0.45}, {"member": "Ti in place of Si at the (101) twin boundary of TiSi2 (C54), 2.49 per nm²", "note": "The clean boundary has 0.982 fΩ m² in r²SCAN. In r²SCAN and PBEsol and LAK this cell or the clean one lacks the second, refined self-consistent run, so their difference is less sure.", "r²SCAN": 1.34, "PBEsol": 1.33, "LAK": 1.34}, {"member": "Ti in place of Si at the (110) twin boundary of NiSi (MnP type), 2.94 per nm²", "note": "The clean boundary has 1.17 fΩ m² in r²SCAN. In r²SCAN and PBEsol and LAK this cell or the clean one lacks the second, refined self-consistent run, so their difference is less sure.", "r²SCAN": 0.55, "PBEsol": 0.51, "LAK": 0.58}, {"member": "Ti in place of Si at the (111) twin boundary of NiSi (MnP type), 2.63 per nm²", "note": "The clean boundary has 1.55 fΩ m² in r²SCAN. From its start at the searched site the grains slid by 0.6 Å, and neighbours' distances changed by up to 0.5 Å. So the boundary has changed its form, and the added resistance includes that. In r²SCAN and PBEsol and LAK this cell or the clean one lacks the second, refined self-consistent run, so their difference is less sure.", "r²SCAN": 0.47, "PBEsol": 0.46, "LAK": 0.47}, {"member": "Ti in place of Si at the (112)[1-10] symmetric tilt boundary of MoSi2 (C11b), 1.22 per nm²", "note": "The clean boundary has 14.8 fΩ m² in r²SCAN. In r²SCAN and PBEsol and LAK this cell or the clean one lacks the second, refined self-consistent run, so their difference is less sure. That matters more in this crystal. In the transmission's longer slab r²SCAN leaves a force of 0.10 eV/Å on a relaxed atom. In r²SCAN, PBEsol and LAK: a crystal has few channels. ", "r²SCAN": -1.9, "PBEsol": -2.5, "LAK": -1.5}, {"member": "Ti in place of Si at the (113) twin boundary of TiSi2 (C54), 2.79 per nm²", "note": "The clean boundary has 1.67 fΩ m² in r²SCAN. In r²SCAN and PBEsol and LAK this cell or the clean one lacks the second, refined self-consistent run, so their difference is less sure.", "r²SCAN": 0.19, "PBEsol": 0.21, "LAK": 0.17}, {"member": "Ti in place of Si at the (131) twin boundary of TiSi2 (C54), 2.74 per nm²", "note": "The clean boundary has 1.94 fΩ m² in r²SCAN. In r²SCAN and PBEsol and LAK this cell or the clean one lacks the second, refined self-consistent run, so their difference is less sure.", "r²SCAN": 0.83, "PBEsol": 0.84, "LAK": 0.8}, {"member": "Ti in place of Si at the Σ11 (113)[1-10] symmetric tilt boundary of CoSi2 (fluorite), 2.13 per nm²", "note": "The clean boundary has 1.99 fΩ m² in r²SCAN. In r²SCAN and PBEsol and LAK this cell or the clean one lacks the second, refined self-consistent run, so their difference is less sure.", "r²SCAN": 0.71, "PBEsol": 0.7, "LAK": 0.72}, {"member": "Ti in place of Si at the Σ3 (112)[1-10] symmetric tilt boundary of CoSi2 (fluorite), 2.89 per nm²", "note": "The clean boundary has 1.71 fΩ m² in r²SCAN. In r²SCAN and PBEsol and LAK this cell or the clean one lacks the second, refined self-consistent run, so their difference is less sure.", "r²SCAN": -0.03, "PBEsol": 0.0, "LAK": -0.03}, {"member": "Ti in place of Si at the Σ5 (310)[001] symmetric tilt boundary of CoSi2 (fluorite), 1.12 per nm²", "note": "The clean boundary has 2.35 fΩ m² in r²SCAN. Few or none of the search's random starts led straight to this form, so a lower one may well exist. In r²SCAN and PBEsol and LAK this cell or the clean one lacks the second, refined self-consistent run, so their difference is less sure.", "r²SCAN": 0.23, "PBEsol": 0.2, "LAK": 0.24}, {"member": "Ti in place of Si at the Σ9 (221)[1-10] symmetric tilt boundary of CoSi2 (fluorite), 2.36 per nm²", "note": "The clean boundary has 1.98 fΩ m² in r²SCAN. From its start at the searched site the grains slid by 0.1 Å, and neighbours' distances changed by up to 1.0 Å. So the boundary has changed its form, and the added resistance includes that. In r²SCAN and PBEsol and LAK this cell or the clean one lacks the second, refined self-consistent run, so their difference is less sure.", "r²SCAN": 0.62, "PBEsol": 0.58, "LAK": 0.62}], "agreement": {"margin": 0.004, "PBEsol against r²SCAN": {"on_each_member's_sign": {"agree": 136, "disagree": 0, "too_close_to_tell": 2}, "on_each_pair's_order": {"agree": 9116, "disagree": 113, "too_close_to_tell": 224}, "mean_difference": -0.00453, "mean_absolute_difference_as_percent_of_the_mean_size": 5.5, "mean_absolute_difference_in_changes_between_members_as_percent_of_their_mean_size": 7.3}, "LAK against r²SCAN": {"on_each_member's_sign": {"agree": 132, "disagree": 0, "too_close_to_tell": 2}, "on_each_pair's_order": {"agree": 8565, "disagree": 119, "too_close_to_tell": 227}, "mean_difference": 0.0176, "mean_absolute_difference_as_percent_of_the_mean_size": 6.8, "mean_absolute_difference_in_changes_between_members_as_percent_of_their_mean_size": 9.5}, "PBEsol+SOC against r²SCAN": {"on_each_member's_sign": {"agree": 14, "disagree": 1}, "on_each_pair's_order": {"agree": 87, "disagree": 11, "too_close_to_tell": 7}, "mean_difference": 0.0148, "mean_absolute_difference_as_percent_of_the_mean_size": 20.5, "mean_absolute_difference_in_changes_between_members_as_percent_of_their_mean_size": 48.4}, "LDA against r²SCAN": {"on_each_member's_sign": {"agree": 3, "disagree": 1}, "on_each_pair's_order": {"agree": 5, "disagree": 0, "too_close_to_tell": 1}, "mean_difference": 0.176, "mean_absolute_difference_as_percent_of_the_mean_size": 43.6, "mean_absolute_difference_in_changes_between_members_as_percent_of_their_mean_size": 38.7}}}, {"quantity": "the added resistance, in % of the clean boundary's", "methods_and_checks": [{"for": ["Ti at the Σ11 (113)[1-10] symmetric tilt boundary of Cu (fcc), 3.14 per nm²", "Ti at the Σ11 (332)[1-10] symmetric tilt boundary of Cu (fcc), 3.34 per nm²", "Ti at the Σ13 (320)[001] symmetric tilt boundary of Cu (fcc), 4.34 per nm²", "Ti at the Σ13 (431)[-111] symmetric tilt boundary of Cu (fcc), 3.07 per nm²", "Ti at the Σ13 (510)[001] symmetric tilt boundary of Cu (fcc), 3.07 per nm²", "Ti at the Σ17 (410)[001] symmetric tilt boundary of Cu (fcc), 3.79 per nm²", "Ti at the Σ19 (331)[1-10] symmetric tilt boundary of Cu (fcc), 3.59 per nm²", "Ti at the Σ27 (115)[1-10] symmetric tilt boundary of Cu (fcc), 3.01 per nm²", "Ti at the Σ3 (111)[1-10] symmetric tilt boundary of Cu (fcc), 3.01 per nm²", "Ti at the Σ3 (112)[1-10] symmetric tilt boundary of Cu (fcc), 3.19 per nm²", "Ti at the Σ5 (210)[001] symmetric tilt boundary of Cu (fcc), 3.5 per nm²", "Ti at the Σ5 (310)[001] symmetric tilt boundary of Cu (fcc), 2.47 per nm²", "Ti at the Σ7 (111) twist boundary of Cu (fcc), 2.58 per nm²", "Ti at the Σ7 (321)[-111] symmetric tilt boundary of Cu (fcc), 4.18 per nm²", "Ti at the Σ9 (114)[1-10] symmetric tilt boundary of Cu (fcc), 3.69 per nm²", "Ti at the Σ9 (221)[1-10] symmetric tilt boundary of Cu (fcc), 2.61 per nm²", "Ti at the (10-11)[1-210] symmetric tilt boundary of Ru (hcp), 2.53 per nm²", "Ti at the (10-12)[1-210] symmetric tilt boundary of Ru (hcp), 2.92 per nm²", "Ti at the (10-13)[1-210] symmetric tilt boundary of Ru (hcp), 2.25 per nm²", "Ti at the (11-21)[1-100] symmetric tilt boundary of Ru (hcp), 2.39 per nm²", "Ti at the (11-22)[1-100] symmetric tilt boundary of Ru (hcp), 4.23 per nm²", "Ti at the (11-23)[1-100] symmetric tilt boundary of Ru (hcp), 3.63 per nm²", "Ti at the (11-24)[1-100] symmetric tilt boundary of Ru (hcp), 3.1 per nm²", "Ti at the (20-21)[1-210] symmetric tilt boundary of Ru (hcp), 4.18 per nm²", "Ti at the (21-31) twin boundary of Ru (hcp), 3.21 per nm²", "Ti at the Σ11 (113)[1-10] symmetric tilt boundary of Al (fcc), 2.52 per nm²", "Ti at the Σ11 (113)[1-10] symmetric tilt boundary of Mo (bcc), 3.04 per nm²", "Ti at the Σ11 (113)[1-10] symmetric tilt boundary of Rh (fcc), 2.78 per nm²", "Ti at the Σ11 (332)[1-10] symmetric tilt boundary of Al (fcc), 2.67 per nm²", "Ti at the Σ11 (332)[1-10] symmetric tilt boundary of Mo (bcc), 4.3 per nm²", "Ti at the Σ13 (431)[-111] symmetric tilt boundary of Mo (bcc), 3.95 per nm²", "Ti at the Σ13 (510)[001] symmetric tilt boundary of Al (fcc), 2.46 per nm²", "Ti at the Σ13 (510)[001] symmetric tilt boundary of Mo (bcc), 3.95 per nm²", "Ti at the Σ17 (530)[001] symmetric tilt boundary of Mo (bcc), 3.46 per nm²", "Ti at the Σ19 (116)[1-10] symmetric tilt boundary of Mo (bcc), 3.27 per nm²", "Ti at the Σ19 (331)[1-10] symmetric tilt boundary of Al (fcc), 2.88 per nm²", "Ti at the Σ3 (110) twist boundary of Mo (bcc), 2.37 per nm²", "Ti at the Σ3 (111)[1-10] symmetric tilt boundary of Al (fcc), 2.89 per nm²", "Ti at the Σ3 (111)[1-10] symmetric tilt boundary of Mo (bcc), 2.91 per nm²", "Ti at the Σ3 (111)[1-10] symmetric tilt boundary of Rh (fcc), 3.2 per nm²", "Ti at the Σ3 (112)[1-10] symmetric tilt boundary of Al (fcc), 2.56 per nm²", "Ti at the Σ3 (112)[1-10] symmetric tilt boundary of Mo (bcc), 2.74 per nm²", "Ti at the Σ3 (112)[1-10] symmetric tilt boundary of Rh (fcc), 2.83 per nm²", "Ti at the Σ5 (001) twist boundary of Al (fcc), 2.51 per nm²", "Ti at the Σ5 (001) twist boundary of Mo (bcc), 2.01 per nm²", "Ti at the Σ5 (001) twist boundary of Rh (fcc), 2.77 per nm²", "Ti at the Σ5 (210)[001] symmetric tilt boundary of Al (fcc), 2.8 per nm²", "Ti at the Σ5 (210)[001] symmetric tilt boundary of Mo (bcc), 1.13 per nm²", "Ti at the Σ5 (210)[001] symmetric tilt boundary of Rh (fcc), 3.1 per nm²", "Ti at the Σ5 (310)[001] symmetric tilt boundary of Al (fcc), 3.96 per nm²", "Ti at the Σ5 (310)[001] symmetric tilt boundary of Mo (bcc), 3.19 per nm²", "Ti at the Σ5 (310)[001] symmetric tilt boundary of Rh (fcc), 4.38 per nm²", "Ti at the Σ7 (0001) twist boundary of Ru (hcp), 2.26 per nm²", "Ti at the Σ7 (21-30)[0001] symmetric tilt boundary of Ru (hcp), 3.28 per nm²", "Ti at the Σ7 (321)[-111] symmetric tilt boundary of Mo (bcc), 2.69 per nm²", "Ti at the Σ7 (321)[-111] symmetric tilt boundary of Rh (fcc), 3.7 per nm²", "Ti at the Σ9 (114)[1-10] symmetric tilt boundary of Mo (bcc), 2.37 per nm²", "Ti at the Σ9 (114)[1-10] symmetric tilt boundary of Rh (fcc), 3.26 per nm²", "Ti at the Σ9 (221)[1-10] symmetric tilt boundary of Mo (bcc), 3.36 per nm²", "Ti at the Σ9 (221)[1-10] symmetric tilt boundary of Rh (fcc), 2.31 per nm²", "Ti in place of Al at the (101)[010] symmetric tilt boundary of CuAl2 (θ phase), 4.34 per nm²", "Ti in place of Al at the (112)[1-10] symmetric tilt boundary of CuAl2 (θ phase), 1.21 per nm²", "Ti in place of Al at the (211) twin boundary of CuAl2 (θ phase), 2.71 per nm²", "Ti in place of Al at the Σ3 (111)[1-10] symmetric tilt boundary of NiAl (CsCl type), 3.52 per nm²", "Ti in place of Al at the Σ3 (111)[1-10] symmetric tilt boundary of RuAl (CsCl type), 3.24 per nm²", "Ti in place of Al at the Σ3 (112)[1-10] symmetric tilt boundary of Al3Sc (L12), 1.22 per nm²", "Ti in place of Al at the Σ3 (112)[1-10] symmetric tilt boundary of NiAl (CsCl type), 2.49 per nm²", "Ti in place of Al at the Σ3 (112)[1-10] symmetric tilt boundary of RuAl (CsCl type), 2.29 per nm²", "Ti in place of Al at the Σ5 (210)[001] symmetric tilt boundary of NiAl (CsCl type), 2.73 per nm²", "Ti in place of Al at the Σ5 (210)[001] symmetric tilt boundary of RuAl (CsCl type), 2.51 per nm²", "Ti in place of Al at the Σ5 (310)[001] symmetric tilt boundary of CuAl2 (θ phase), 2.2 per nm²", "Ti in place of Al at the Σ5 (310)[001] symmetric tilt boundary of NiAl (CsCl type), 3.86 per nm²", "Ti in place of Al at the Σ5 (310)[001] symmetric tilt boundary of RuAl (CsCl type), 3.55 per nm²", "Ti in place of Al at the Σ7 (321)[-111] symmetric tilt boundary of NiAl (CsCl type), 3.26 per nm²", "Ti in place of Al at the Σ7 (321)[-111] symmetric tilt boundary of RuAl (CsCl type), 3.0 per nm²", "Ti in place of Al at the Σ9 (221)[1-10] symmetric tilt boundary of NiAl (CsCl type), 4.06 per nm²", "Ti in place of Al at the Σ9 (221)[1-10] symmetric tilt boundary of RuAl (CsCl type), 3.75 per nm²", "Ti in place of Co at the Σ11 (113)[1-10] symmetric tilt boundary of CoSi2 (fluorite), 2.13 per nm²", "Ti in place of Co at the Σ3 (112)[1-10] symmetric tilt boundary of CoSi2 (fluorite), 2.89 per nm²", "Ti in place of Co at the Σ5 (310)[001] symmetric tilt boundary of CoSi2 (fluorite), 1.12 per nm²", "Ti in place of Co at the Σ9 (221)[1-10] symmetric tilt boundary of CoSi2 (fluorite), 2.36 per nm²", "Ti in place of Cu at the (101)[010] symmetric tilt boundary of CuAl2 (θ phase), 1.08 per nm²", "Ti in place of Cu at the (112)[1-10] symmetric tilt boundary of CuAl2 (θ phase), 1.21 per nm²", "Ti in place of Cu at the (211) twin boundary of CuAl2 (θ phase), 2.71 per nm²", "Ti in place of Cu at the Σ5 (310)[001] symmetric tilt boundary of CuAl2 (θ phase), 1.1 per nm²", "Ti in place of Mo at the (112)[1-10] symmetric tilt boundary of MoSi2 (C11b), 2.44 per nm²", "Ti in place of Ni at the (011) twin boundary of NiSi (MnP type), 3.01 per nm²", "Ti in place of Ni at the (101) twin boundary of NiSi (MnP type), 0.99 per nm²", "Ti in place of Ni at the (110) twin boundary of NiSi (MnP type), 2.94 per nm²", "Ti in place of Ni at the (111) twin boundary of NiSi (MnP type), 2.63 per nm²", "Ti in place of Ni at the Σ3 (111)[1-10] symmetric tilt boundary of NiAl (CsCl type), 3.52 per nm²", "Ti in place of Ni at the Σ3 (112)[1-10] symmetric tilt boundary of NiAl (CsCl type), 2.49 per nm²", "Ti in place of Ni at the Σ5 (210)[001] symmetric tilt boundary of NiAl (CsCl type), 2.73 per nm²", "Ti in place of Ni at the Σ5 (310)[001] symmetric tilt boundary of NiAl (CsCl type), 3.86 per nm²", "Ti in place of Ni at the Σ7 (321)[-111] symmetric tilt boundary of NiAl (CsCl type), 3.26 per nm²", "Ti in place of Ni at the Σ9 (221)[1-10] symmetric tilt boundary of NiAl (CsCl type), 4.06 per nm²", "Ti in place of Ru at the Σ3 (111)[1-10] symmetric tilt boundary of RuAl (CsCl type), 3.24 per nm²", "Ti in place of Ru at the Σ3 (112)[1-10] symmetric tilt boundary of RuAl (CsCl type), 2.29 per nm²", "Ti in place of Ru at the Σ5 (210)[001] symmetric tilt boundary of RuAl (CsCl type), 2.51 per nm²", "Ti in place of Ru at the Σ5 (310)[001] symmetric tilt boundary of RuAl (CsCl type), 3.55 per nm²", "Ti in place of Ru at the Σ7 (321)[-111] symmetric tilt boundary of RuAl (CsCl type), 3.0 per nm²", "Ti in place of Ru at the Σ9 (221)[1-10] symmetric tilt boundary of RuAl (CsCl type), 3.75 per nm²", "Ti in place of Sc at the Σ11 (113)[1-10] symmetric tilt boundary of Al3Sc (L12), 1.81 per nm²", "Ti in place of Sc at the Σ3 (112)[1-10] symmetric tilt boundary of Al3Sc (L12), 1.22 per nm²", "Ti in place of Sc at the Σ5 (210)[001] symmetric tilt boundary of Al3Sc (L12), 2.68 per nm²", "Ti in place of Sc at the Σ5 (310)[001] symmetric tilt boundary of Al3Sc (L12), 1.89 per nm²", "Ti in place of Si at the (011) twin boundary of NiSi (MnP type), 3.01 per nm²", "Ti in place of Si at the (011) twin boundary of TiSi2 (C54), 3.53 per nm²", "Ti in place of Si at the (101) twin boundary of NiSi (MnP type), 1.98 per nm²", "Ti in place of Si at the (101) twin boundary of TiSi2 (C54), 2.49 per nm²", "Ti in place of Si at the (110) twin boundary of NiSi (MnP type), 2.94 per nm²", "Ti in place of Si at the (111) twin boundary of NiSi (MnP type), 2.63 per nm²", "Ti in place of Si at the (112)[1-10] symmetric tilt boundary of MoSi2 (C11b), 1.22 per nm²", "Ti in place of Si at the (113) twin boundary of TiSi2 (C54), 2.79 per nm²", "Ti in place of Si at the (131) twin boundary of TiSi2 (C54), 2.74 per nm²", "Ti in place of Si at the Σ11 (113)[1-10] symmetric tilt boundary of CoSi2 (fluorite), 2.13 per nm²", "Ti in place of Si at the Σ3 (112)[1-10] symmetric tilt boundary of CoSi2 (fluorite), 2.89 per nm²", "Ti in place of Si at the Σ5 (310)[001] symmetric tilt boundary of CoSi2 (fluorite), 1.12 per nm²", "Ti in place of Si at the Σ9 (221)[1-10] symmetric tilt boundary of CoSi2 (fluorite), 2.36 per nm²"], "about": "Landauer transmission from plane-wave DFT, in r²SCAN, PBEsol and LAK (the meta-GGA of Lebeda, Aschebrock and Kümmel), across one flat, ordered boundary that r²SCAN relaxed from potentials' proposals. The resistance leaves out the perfect crystals' ballistic one. We found no usable measurement of what a known amount of an impurity adds to a boundary's resistance. On elemental metals' clean boundaries this method missed its lab check, as in earlier studies, since real polycrystals resisted up to several times as much. The guests are an ordered array, relaxed from the lowest site that a dilute search found."}, {"for": ["Ti at the Σ5 (001) twist boundary of Cu (fcc), 3.13 per nm²", "Ti in place of Al at the Σ11 (113)[1-10] symmetric tilt boundary of Al3Sc (L12), 1.81 per nm²", "Ti in place of Al at the Σ5 (210)[001] symmetric tilt boundary of Al3Sc (L12), 2.68 per nm²", "Ti in place of Al at the Σ5 (310)[001] symmetric tilt boundary of Al3Sc (L12), 1.89 per nm²"], "about": "The resistance leaves out the perfect crystals' ballistic one. We found no usable measurement of what a known amount of an impurity adds to a boundary's resistance. On elemental metals' clean boundaries this method missed its lab check, as in earlier studies, since real polycrystals resisted up to several times as much. The guests are an ordered array, relaxed from the lowest site that a dilute search found."}, {"for": ["Ti at the Σ11 (113)[1-10] symmetric tilt boundary of Ir (fcc), 2.72 per nm²", "Ti at the Σ3 (111)[1-10] symmetric tilt boundary of Ir (fcc), 3.12 per nm²", "Ti at the Σ3 (111)[1-10] symmetric tilt boundary of W (bcc), 2.87 per nm²", "Ti at the Σ3 (112)[1-10] symmetric tilt boundary of Ir (fcc), 2.76 per nm²", "Ti at the Σ3 (112)[1-10] symmetric tilt boundary of W (bcc), 2.71 per nm²", "Ti at the Σ5 (001) twist boundary of Ir (fcc), 2.71 per nm²", "Ti at the Σ5 (210)[001] symmetric tilt boundary of Ir (fcc), 3.03 per nm²", "Ti at the Σ5 (210)[001] symmetric tilt boundary of W (bcc), 1.11 per nm²", "Ti at the Σ5 (310)[001] symmetric tilt boundary of Ir (fcc), 4.28 per nm²", "Ti at the Σ5 (310)[001] symmetric tilt boundary of W (bcc), 3.15 per nm²", "Ti at the Σ7 (321)[-111] symmetric tilt boundary of Ir (fcc), 3.62 per nm²", "Ti at the Σ9 (114)[1-10] symmetric tilt boundary of Ir (fcc), 3.19 per nm²", "Ti at the Σ9 (114)[1-10] symmetric tilt boundary of W (bcc), 2.35 per nm²", "Ti at the Σ9 (221)[1-10] symmetric tilt boundary of Ir (fcc), 2.25 per nm²", "Ti at the Σ9 (221)[1-10] symmetric tilt boundary of W (bcc), 1.11 per nm²"], "about": "Landauer transmission from plane-wave DFT, in r²SCAN, PBEsol, LAK (the meta-GGA of Lebeda, Aschebrock and Kümmel) and PBEsol+SOC (with spin–orbit coupling), across one flat, ordered boundary that r²SCAN relaxed from potentials' proposals. The resistance leaves out the perfect crystals' ballistic one. We found no usable measurement of what a known amount of an impurity adds to a boundary's resistance. On elemental metals' clean boundaries this method missed its lab check, as in earlier studies, since real polycrystals resisted up to several times as much. The guests are an ordered array, relaxed from the lowest site that a dilute search found."}], "members": [{"member": "Ti at the Σ11 (113)[1-10] symmetric tilt boundary of Cu (fcc), 3.14 per nm²", "note": "The clean boundary has 0.065 fΩ m² in r²SCAN. In r²SCAN and PBEsol and LAK this cell or the clean one lacks the second, refined self-consistent run, so their difference is less sure.", "r²SCAN": 941.0, "PBEsol": 938.0, "LAK": 928.0}, {"member": "Ti at the Σ11 (332)[1-10] symmetric tilt boundary of Cu (fcc), 3.34 per nm²", "note": "The clean boundary has 0.183 fΩ m² in r²SCAN. In r²SCAN and PBEsol and LAK this cell or the clean one lacks the second, refined self-consistent run, so their difference is less sure.", "r²SCAN": 126.0, "PBEsol": 129.0, "LAK": 124.0}, {"member": "Ti at the Σ13 (320)[001] symmetric tilt boundary of Cu (fcc), 4.34 per nm²", "note": "The clean boundary has 0.117 fΩ m² in r²SCAN. In r²SCAN and PBEsol and LAK this cell or the clean one lacks the second, refined self-consistent run, so their difference is less sure.", "r²SCAN": 475.0, "PBEsol": 495.0, "LAK": 457.0}, {"member": "Ti at the Σ13 (431)[-111] symmetric tilt boundary of Cu (fcc), 3.07 per nm²", "note": "The clean boundary has 0.141 fΩ m² in r²SCAN. In r²SCAN and PBEsol and LAK this cell or the clean one lacks the second, refined self-consistent run, so their difference is less sure.", "r²SCAN": 243.0, "PBEsol": 253.0, "LAK": 228.0}, {"member": "Ti at the Σ13 (510)[001] symmetric tilt boundary of Cu (fcc), 3.07 per nm²", "note": "The clean boundary has 0.112 fΩ m² in r²SCAN. In r²SCAN and PBEsol and LAK this cell or the clean one lacks the second, refined self-consistent run, so their difference is less sure.", "r²SCAN": 195.0, "PBEsol": 201.0, "LAK": 191.0}, {"member": "Ti at the Σ17 (410)[001] symmetric tilt boundary of Cu (fcc), 3.79 per nm²", "note": "The clean boundary has 0.129 fΩ m² in r²SCAN. In r²SCAN and PBEsol and LAK this cell or the clean one lacks the second, refined self-consistent run, so their difference is less sure.", "r²SCAN": 223.0, "PBEsol": 229.0, "LAK": 215.0}, {"member": "Ti at the Σ19 (331)[1-10] symmetric tilt boundary of Cu (fcc), 3.59 per nm²", "note": "The clean boundary has 0.255 fΩ m² in r²SCAN. In r²SCAN and PBEsol and LAK this cell or the clean one lacks the second, refined self-consistent run, so their difference is less sure.", "r²SCAN": 109.0, "PBEsol": 111.0, "LAK": 107.0}, {"member": "Ti at the Σ27 (115)[1-10] symmetric tilt boundary of Cu (fcc), 3.01 per nm²", "note": "The clean boundary has 0.121 fΩ m² in r²SCAN. The bicrystal in which it was searched was distorted even in its grains' middles, so thicker grains may have another form. In r²SCAN and PBEsol and LAK this cell or the clean one lacks the second, refined self-consistent run, so their difference is less sure.", "r²SCAN": 207.0, "PBEsol": 211.0, "LAK": 203.0}, {"member": "Ti at the Σ3 (111)[1-10] symmetric tilt boundary of Cu (fcc), 3.01 per nm²", "note": "The clean boundary has 0.0251 fΩ m² in r²SCAN. In r²SCAN the guest hardly binds to this boundary, if at all, so it wouldn't gather there. Its site lies 2.0 Å from the plane. In r²SCAN and PBEsol and LAK this cell or the clean one lacks the second, refined self-consistent run, so their difference is less sure.", "r²SCAN": 1975.0, "PBEsol": 1884.0, "LAK": 1931.0}, {"member": "Ti at the Σ3 (112)[1-10] symmetric tilt boundary of Cu (fcc), 3.19 per nm²", "note": "The clean boundary has 0.105 fΩ m² in r²SCAN. In r²SCAN and PBEsol and LAK this cell or the clean one lacks the second, refined self-consistent run, so their difference is less sure.", "r²SCAN": 360.0, "PBEsol": 360.0, "LAK": 347.0}, {"member": "Ti at the Σ5 (001) twist boundary of Cu (fcc), 3.13 per nm²", "r²SCAN": 338.0, "PBEsol": 345.0, "LDA": 348.0}, {"member": "Ti at the Σ5 (210)[001] symmetric tilt boundary of Cu (fcc), 3.5 per nm²", "note": "The clean boundary has 0.141 fΩ m² in r²SCAN. From its start at the searched site the grains slid by 0.9 Å, and neighbours' distances changed by up to 0.6 Å. So the boundary has changed its form, and the added resistance includes that. In r²SCAN and PBEsol and LAK this cell or the clean one lacks the second, refined self-consistent run, so their difference is less sure.", "r²SCAN": 244.0, "PBEsol": 248.0, "LAK": 239.0}, {"member": "Ti at the Σ5 (310)[001] symmetric tilt boundary of Cu (fcc), 2.47 per nm²", "note": "The clean boundary has 0.153 fΩ m² in r²SCAN. In r²SCAN and PBEsol and LAK this cell or the clean one lacks the second, refined self-consistent run, so their difference is less sure.", "r²SCAN": 204.0, "PBEsol": 211.0, "LAK": 196.0}, {"member": "Ti at the Σ7 (111) twist boundary of Cu (fcc), 2.58 per nm²", "note": "The clean boundary has 0.104 fΩ m² in r²SCAN. From its start at the searched site the grains slid by 1.0 Å, and neighbours' distances changed by up to 0.9 Å. So the boundary has changed its form, and the added resistance includes that. In r²SCAN and PBEsol and LAK this cell or the clean one lacks the second, refined self-consistent run, so their difference is less sure.", "r²SCAN": 316.0, "PBEsol": 314.0, "LAK": 318.0}, {"member": "Ti at the Σ7 (321)[-111] symmetric tilt boundary of Cu (fcc), 4.18 per nm²", "note": "The clean boundary has 0.157 fΩ m² in r²SCAN. From its start at the searched site the grains slid by 0.4 Å, and neighbours' distances changed by up to 0.3 Å. So the boundary has changed its form, and the added resistance includes that. In r²SCAN and PBEsol and LAK this cell or the clean one lacks the second, refined self-consistent run, so their difference is less sure.", "r²SCAN": 245.0, "PBEsol": 253.0, "LAK": 232.0}, {"member": "Ti at the Σ9 (114)[1-10] symmetric tilt boundary of Cu (fcc), 3.69 per nm²", "note": "The clean boundary has 0.118 fΩ m² in r²SCAN. Few or none of the search's random starts led straight to this form, so a lower one may well exist. In r²SCAN and PBEsol and LAK this cell or the clean one lacks the second, refined self-consistent run, so their difference is less sure.", "r²SCAN": 242.0, "PBEsol": 250.0, "LAK": 231.0}, {"member": "Ti at the Σ9 (221)[1-10] symmetric tilt boundary of Cu (fcc), 2.61 per nm²", "note": "The clean boundary has 0.25 fΩ m² in r²SCAN. In r²SCAN and PBEsol and LAK this cell or the clean one lacks the second, refined self-consistent run, so their difference is less sure.", "r²SCAN": 133.0, "PBEsol": 136.0, "LAK": 130.0}, {"member": "Ti at the (10-11)[1-210] symmetric tilt boundary of Ru (hcp), 2.53 per nm²", "note": "The clean boundary has 0.284 fΩ m² in r²SCAN. In r²SCAN and PBEsol and LAK this cell or the clean one lacks the second, refined self-consistent run, so their difference is less sure.", "r²SCAN": 53.0, "PBEsol": 52.0, "LAK": 54.0}, {"member": "Ti at the (10-12)[1-210] symmetric tilt boundary of Ru (hcp), 2.92 per nm²", "note": "The clean boundary has 0.544 fΩ m² in r²SCAN. In r²SCAN and PBEsol and LAK this cell or the clean one lacks the second, refined self-consistent run, so their difference is less sure. In the transmission's longer slab r²SCAN leaves a force of 0.13 eV/Å on a relaxed atom.", "r²SCAN": 4.0, "PBEsol": 5.0, "LAK": 4.0}, {"member": "Ti at the (10-13)[1-210] symmetric tilt boundary of Ru (hcp), 2.25 per nm²", "note": "The clean boundary has 0.319 fΩ m² in r²SCAN. In r²SCAN and PBEsol and LAK this cell or the clean one lacks the second, refined self-consistent run, so their difference is less sure. In the transmission's longer slab r²SCAN leaves a force of 0.14 eV/Å on a relaxed atom.", "r²SCAN": 38.0, "PBEsol": 36.0, "LAK": 39.0}, {"member": "Ti at the (11-21)[1-100] symmetric tilt boundary of Ru (hcp), 2.39 per nm²", "note": "The clean boundary has 0.396 fΩ m² in r²SCAN. In r²SCAN and PBEsol and LAK this cell or the clean one lacks the second, refined self-consistent run, so their difference is less sure.", "r²SCAN": 29.0, "PBEsol": 28.0, "LAK": 30.0}, {"member": "Ti at the (11-22)[1-100] symmetric tilt boundary of Ru (hcp), 4.23 per nm²", "note": "The clean boundary has 0.392 fΩ m² in r²SCAN. In r²SCAN and PBEsol and LAK this cell or the clean one lacks the second, refined self-consistent run, so their difference is less sure.", "r²SCAN": 52.0, "PBEsol": 51.0, "LAK": 54.0}, {"member": "Ti at the (11-23)[1-100] symmetric tilt boundary of Ru (hcp), 3.63 per nm²", "note": "The clean boundary has 0.649 fΩ m² in r²SCAN. In r²SCAN and PBEsol and LAK this cell or the clean one lacks the second, refined self-consistent run, so their difference is less sure. In the transmission's longer slab r²SCAN leaves a force of 0.11 eV/Å on a relaxed atom.", "r²SCAN": 0.0, "PBEsol": 0.0, "LAK": 1.0}, {"member": "Ti at the (11-24)[1-100] symmetric tilt boundary of Ru (hcp), 3.1 per nm²", "note": "The clean boundary has 0.743 fΩ m² in r²SCAN. In r²SCAN and PBEsol and LAK this cell or the clean one lacks the second, refined self-consistent run, so their difference is less sure. In the transmission's longer slab r²SCAN leaves a force of 0.19 eV/Å on a relaxed atom.", "r²SCAN": -6.0, "PBEsol": -7.0, "LAK": -5.0}, {"member": "Ti at the (20-21)[1-210] symmetric tilt boundary of Ru (hcp), 4.18 per nm²", "note": "The clean boundary has 0.466 fΩ m² in r²SCAN. In r²SCAN and PBEsol and LAK this cell or the clean one lacks the second, refined self-consistent run, so their difference is less sure. In the transmission's longer slab r²SCAN leaves a force of 0.17 eV/Å on a relaxed atom.", "r²SCAN": 37.0, "PBEsol": 35.0, "LAK": 38.0}, {"member": "Ti at the (21-31) twin boundary of Ru (hcp), 3.21 per nm²", "note": "The clean boundary has 0.767 fΩ m² in r²SCAN. In r²SCAN and PBEsol and LAK this cell or the clean one lacks the second, refined self-consistent run, so their difference is less sure.", "r²SCAN": 14.0, "PBEsol": 14.0, "LAK": 15.0}, {"member": "Ti at the Σ11 (113)[1-10] symmetric tilt boundary of Al (fcc), 2.52 per nm²", "note": "The clean boundary has 0.347 fΩ m² in r²SCAN. In r²SCAN and PBEsol and LAK this cell or the clean one lacks the second, refined self-consistent run, so their difference is less sure.", "r²SCAN": 77.0, "PBEsol": 89.0, "LAK": 74.0}, {"member": "Ti at the Σ11 (113)[1-10] symmetric tilt boundary of Ir (fcc), 2.72 per nm²", "note": "The clean boundary has 0.284 fΩ m² in r²SCAN. In r²SCAN the guest hardly binds to this boundary, if at all, so it wouldn't gather there. Its site lies 2.3 Å from the plane. In r²SCAN and PBEsol and LAK and PBEsol+SOC this cell or the clean one lacks the second, refined self-consistent run, so their difference is less sure.", "r²SCAN": 64.0, "PBEsol": 63.0, "LAK": 65.0, "PBEsol+SOC": 56.0}, {"member": "Ti at the Σ11 (113)[1-10] symmetric tilt boundary of Mo (bcc), 3.04 per nm²", "note": "The clean boundary has 0.858 fΩ m² in r²SCAN. In r²SCAN and PBEsol and LAK this cell or the clean one lacks the second, refined self-consistent run, so their difference is less sure. In the transmission's longer slab r²SCAN leaves a force of 0.16 eV/Å on a relaxed atom.", "r²SCAN": -5.0, "PBEsol": -5.0, "LAK": -4.0}, {"member": "Ti at the Σ11 (113)[1-10] symmetric tilt boundary of Rh (fcc), 2.78 per nm²", "note": "The clean boundary has 0.194 fΩ m² in r²SCAN. In r²SCAN and PBEsol and LAK this cell or the clean one lacks the second, refined self-consistent run, so their difference is less sure.", "r²SCAN": 59.0, "PBEsol": 58.0, "LAK": 61.0}, {"member": "Ti at the Σ11 (332)[1-10] symmetric tilt boundary of Al (fcc), 2.67 per nm²", "note": "The clean boundary has 0.367 fΩ m² in r²SCAN. In r²SCAN and PBEsol and LAK this cell or the clean one lacks the second, refined self-consistent run, so their difference is less sure.", "r²SCAN": 65.0, "PBEsol": 75.0, "LAK": 63.0}, {"member": "Ti at the Σ11 (332)[1-10] symmetric tilt boundary of Mo (bcc), 4.3 per nm²", "note": "The clean boundary has 0.914 fΩ m² in r²SCAN. In r²SCAN the guest hardly binds to this boundary, if at all, so it wouldn't gather there. Its site lies 0.7 Å from the plane. In r²SCAN and PBEsol and LAK this cell or the clean one lacks the second, refined self-consistent run, so their difference is less sure. In the transmission's longer slab r²SCAN leaves a force of 0.14 eV/Å on a relaxed atom.", "r²SCAN": -3.0, "PBEsol": -3.0, "LAK": -2.0}, {"member": "Ti at the Σ13 (431)[-111] symmetric tilt boundary of Mo (bcc), 3.95 per nm²", "note": "The clean boundary has 0.811 fΩ m² in r²SCAN. In r²SCAN the guest hardly binds to this boundary, if at all, so it wouldn't gather there. Its site lies 0.8 Å from the plane. In r²SCAN and PBEsol and LAK this cell or the clean one lacks the second, refined self-consistent run, so their difference is less sure. In the transmission's longer slab r²SCAN leaves a force of 0.11 eV/Å on a relaxed atom.", "r²SCAN": 4.0, "PBEsol": 4.0, "LAK": 5.0}, {"member": "Ti at the Σ13 (510)[001] symmetric tilt boundary of Al (fcc), 2.46 per nm²", "note": "The clean boundary has 0.298 fΩ m² in r²SCAN. In r²SCAN and PBEsol and LAK this cell or the clean one lacks the second, refined self-consistent run, so their difference is less sure.", "r²SCAN": 76.0, "PBEsol": 86.0, "LAK": 72.0}, {"member": "Ti at the Σ13 (510)[001] symmetric tilt boundary of Mo (bcc), 3.95 per nm²", "note": "The clean boundary has 0.588 fΩ m² in r²SCAN. In r²SCAN and PBEsol and LAK this cell or the clean one lacks the second, refined self-consistent run, so their difference is less sure.", "r²SCAN": 16.0, "PBEsol": 16.0, "LAK": 18.0}, {"member": "Ti at the Σ17 (530)[001] symmetric tilt boundary of Mo (bcc), 3.46 per nm²", "note": "The clean boundary has 0.861 fΩ m² in r²SCAN. In r²SCAN the guest hardly binds to this boundary, if at all, so it wouldn't gather there. Its site lies 3.0 Å from the plane, inside a grain. In r²SCAN and PBEsol and LAK this cell or the clean one lacks the second, refined self-consistent run, so their difference is less sure.", "r²SCAN": 21.0, "PBEsol": 20.0, "LAK": 21.0}, {"member": "Ti at the Σ19 (116)[1-10] symmetric tilt boundary of Mo (bcc), 3.27 per nm²", "note": "The clean boundary has 0.851 fΩ m² in r²SCAN. In r²SCAN and PBEsol and LAK this cell or the clean one lacks the second, refined self-consistent run, so their difference is less sure.", "r²SCAN": -13.0, "PBEsol": -14.0, "LAK": -14.0}, {"member": "Ti at the Σ19 (331)[1-10] symmetric tilt boundary of Al (fcc), 2.88 per nm²", "note": "The clean boundary has 0.373 fΩ m² in r²SCAN. In r²SCAN and PBEsol and LAK this cell or the clean one lacks the second, refined self-consistent run, so their difference is less sure.", "r²SCAN": 73.0, "PBEsol": 79.0, "LAK": 71.0}, {"member": "Ti at the Σ3 (110) twist boundary of Mo (bcc), 2.37 per nm²", "note": "The clean boundary has 0.76 fΩ m² in r²SCAN. In r²SCAN the guest hardly binds to this boundary, if at all, so it wouldn't gather there. Its site lies 3.4 Å from the plane, inside a grain. In r²SCAN and PBEsol and LAK this cell or the clean one lacks the second, refined self-consistent run, so their difference is less sure.", "r²SCAN": 12.0, "PBEsol": 11.0, "LAK": 13.0}, {"member": "Ti at the Σ3 (111)[1-10] symmetric tilt boundary of Al (fcc), 2.89 per nm²", "note": "The clean boundary has 0.136 fΩ m² in r²SCAN. In r²SCAN the guest hardly binds to this boundary, if at all, so it wouldn't gather there. Its site lies 0.0 Å from the plane. In r²SCAN and PBEsol and LAK this cell or the clean one lacks the second, refined self-consistent run, so their difference is less sure.", "r²SCAN": 245.0, "PBEsol": 242.0, "LAK": 248.0}, {"member": "Ti at the Σ3 (111)[1-10] symmetric tilt boundary of Ir (fcc), 3.12 per nm²", "note": "The clean boundary has 0.0979 fΩ m² in r²SCAN. In r²SCAN and PBEsol and LAK and PBEsol+SOC this cell or the clean one lacks the second, refined self-consistent run, so their difference is less sure.", "r²SCAN": 253.0, "PBEsol": 245.0, "LAK": 262.0, "PBEsol+SOC": 168.0}, {"member": "Ti at the Σ3 (111)[1-10] symmetric tilt boundary of Mo (bcc), 2.91 per nm²", "note": "The clean boundary has 0.787 fΩ m² in r²SCAN. In r²SCAN the guest hardly binds to this boundary, if at all, so it wouldn't gather there. Its site lies 1.8 Å from the plane. In r²SCAN and PBEsol and LAK this cell or the clean one lacks the second, refined self-consistent run, so their difference is less sure.", "r²SCAN": 2.0, "PBEsol": 1.0, "LAK": 5.0}, {"member": "Ti at the Σ3 (111)[1-10] symmetric tilt boundary of Rh (fcc), 3.2 per nm²", "note": "The clean boundary has 0.0737 fΩ m² in r²SCAN. In r²SCAN and PBEsol and LAK this cell or the clean one lacks the second, refined self-consistent run, so their difference is less sure.", "r²SCAN": 243.0, "PBEsol": 228.0, "LAK": 272.0}, {"member": "Ti at the Σ3 (111)[1-10] symmetric tilt boundary of W (bcc), 2.87 per nm²", "note": "The clean boundary has 1.47 fΩ m² in r²SCAN. In r²SCAN the guest hardly binds to this boundary, if at all, so it wouldn't gather there. Its site lies 0.0 Å from the plane. The methods differ by more than twofold on what the guest adds, so its size is unsettled. In r²SCAN and PBEsol and LAK and PBEsol+SOC this cell or the clean one lacks the second, refined self-consistent run, so their difference is less sure.", "r²SCAN": -1.0, "PBEsol": -3.0, "LAK": 0.0, "PBEsol+SOC": 10.0}, {"member": "Ti at the Σ3 (112)[1-10] symmetric tilt boundary of Al (fcc), 2.56 per nm²", "note": "The clean boundary has 0.339 fΩ m² in r²SCAN. From its start at the searched site the grains slid by 0.2 Å, and neighbours' distances changed by up to 1.2 Å. So the boundary has changed its form, and the added resistance includes that. In r²SCAN and PBEsol and LAK this cell or the clean one lacks the second, refined self-consistent run, so their difference is less sure. In the transmission's longer slab r²SCAN leaves a force of 0.13 eV/Å on a relaxed atom.", "r²SCAN": 86.0, "PBEsol": 94.0, "LAK": 83.0}, {"member": "Ti at the Σ3 (112)[1-10] symmetric tilt boundary of Ir (fcc), 2.76 per nm²", "note": "The clean boundary has 0.575 fΩ m² in r²SCAN. In r²SCAN and PBEsol and LAK and PBEsol+SOC this cell or the clean one lacks the second, refined self-consistent run, so their difference is less sure. In the transmission's longer slab r²SCAN leaves a force of 0.12 eV/Å on a relaxed atom.", "r²SCAN": 19.0, "PBEsol": 20.0, "LAK": 18.0, "PBEsol+SOC": 23.0}, {"member": "Ti at the Σ3 (112)[1-10] symmetric tilt boundary of Mo (bcc), 2.74 per nm²", "note": "The clean boundary has 0.66 fΩ m² in r²SCAN. In r²SCAN the guest hardly binds to this boundary, if at all, so it wouldn't gather there. Its site lies 0.0 Å from the plane. In r²SCAN and PBEsol and LAK this cell or the clean one lacks the second, refined self-consistent run, so their difference is less sure. In the transmission's longer slab r²SCAN leaves a force of 0.13 eV/Å on a relaxed atom.", "r²SCAN": 16.0, "PBEsol": 13.0, "LAK": 17.0}, {"member": "Ti at the Σ3 (112)[1-10] symmetric tilt boundary of Rh (fcc), 2.83 per nm²", "note": "The clean boundary has 0.368 fΩ m² in r²SCAN. In r²SCAN and PBEsol and LAK this cell or the clean one lacks the second, refined self-consistent run, so their difference is less sure.", "r²SCAN": 24.0, "PBEsol": 23.0, "LAK": 26.0}, {"member": "Ti at the Σ3 (112)[1-10] symmetric tilt boundary of W (bcc), 2.71 per nm²", "note": "The clean boundary has 0.995 fΩ m² in r²SCAN. In r²SCAN the guest hardly binds to this boundary, if at all, so it wouldn't gather there. Its site lies 0.0 Å from the plane. In r²SCAN and PBEsol and LAK and PBEsol+SOC this cell or the clean one lacks the second, refined self-consistent run, so their difference is less sure. In the transmission's longer slab r²SCAN leaves a force of 0.10 eV/Å on a relaxed atom.", "r²SCAN": 15.0, "PBEsol": 12.0, "LAK": 22.0, "PBEsol+SOC": 12.0}, {"member": "Ti at the Σ5 (001) twist boundary of Al (fcc), 2.51 per nm²", "note": "The clean boundary has 0.282 fΩ m² in r²SCAN. In r²SCAN and PBEsol and LAK this cell or the clean one lacks the second, refined self-consistent run, so their difference is less sure. In the transmission's longer slab r²SCAN leaves a force of 0.19 eV/Å on a relaxed atom.", "r²SCAN": 105.0, "PBEsol": 136.0, "LAK": 96.0}, {"member": "Ti at the Σ5 (001) twist boundary of Ir (fcc), 2.71 per nm²", "note": "The clean boundary has 0.604 fΩ m² in r²SCAN. In r²SCAN and PBEsol and LAK and PBEsol+SOC this cell or the clean one lacks the second, refined self-consistent run, so their difference is less sure.", "r²SCAN": 27.0, "PBEsol": 26.0, "LAK": 28.0, "PBEsol+SOC": 25.0}, {"member": "Ti at the Σ5 (001) twist boundary of Mo (bcc), 2.01 per nm²", "note": "The clean boundary has 1.12 fΩ m² in r²SCAN. In r²SCAN the guest hardly binds to this boundary, if at all, so it wouldn't gather there. Its site lies 0.0 Å from the plane. In r²SCAN and PBEsol and LAK this cell or the clean one lacks the second, refined self-consistent run, so their difference is less sure. In the transmission's longer slab r²SCAN leaves a force of 0.11 eV/Å on a relaxed atom.", "r²SCAN": 7.0, "PBEsol": 5.0, "LAK": 7.0}, {"member": "Ti at the Σ5 (001) twist boundary of Rh (fcc), 2.77 per nm²", "note": "The clean boundary has 0.398 fΩ m² in r²SCAN. From its start at the searched site the grains slid by 0.6 Å, and neighbours' distances changed by up to 0.6 Å. So the boundary has changed its form, and the added resistance includes that. In r²SCAN and PBEsol and LAK this cell or the clean one lacks the second, refined self-consistent run, so their difference is less sure.", "r²SCAN": 27.0, "PBEsol": 24.0, "LAK": 28.0}, {"member": "Ti at the Σ5 (210)[001] symmetric tilt boundary of Al (fcc), 2.8 per nm²", "note": "The clean boundary has 0.437 fΩ m² in r²SCAN. In r²SCAN and PBEsol and LAK this cell or the clean one lacks the second, refined self-consistent run, so their difference is less sure. In the transmission's longer slab r²SCAN leaves a force of 0.18 eV/Å on a relaxed atom.", "r²SCAN": 62.0, "PBEsol": 67.0, "LAK": 61.0}, {"member": "Ti at the Σ5 (210)[001] symmetric tilt boundary of Ir (fcc), 3.03 per nm²", "note": "The clean boundary has 0.456 fΩ m² in r²SCAN. In r²SCAN and PBEsol and LAK and PBEsol+SOC this cell or the clean one lacks the second, refined self-consistent run, so their difference is less sure.", "r²SCAN": 50.0, "PBEsol": 49.0, "LAK": 48.0, "PBEsol+SOC": 45.0}, {"member": "Ti at the Σ5 (210)[001] symmetric tilt boundary of Mo (bcc), 1.13 per nm²", "note": "The clean boundary has 0.946 fΩ m² in r²SCAN. In r²SCAN the guest hardly binds to this boundary, if at all, so it wouldn't gather there. Its site lies 3.6 Å from the plane, inside a grain. In r²SCAN and PBEsol and LAK this cell or the clean one lacks the second, refined self-consistent run, so their difference is less sure.", "r²SCAN": 4.0, "PBEsol": 4.0, "LAK": 4.0}, {"member": "Ti at the Σ5 (210)[001] symmetric tilt boundary of Rh (fcc), 3.1 per nm²", "note": "The clean boundary has 0.309 fΩ m² in r²SCAN. In r²SCAN and PBEsol and LAK this cell or the clean one lacks the second, refined self-consistent run, so their difference is less sure. In the transmission's longer slab r²SCAN leaves a force of 0.12 eV/Å on a relaxed atom.", "r²SCAN": 54.0, "PBEsol": 52.0, "LAK": 55.0}, {"member": "Ti at the Σ5 (210)[001] symmetric tilt boundary of W (bcc), 1.11 per nm²", "note": "The clean boundary has 1.41 fΩ m² in r²SCAN. In r²SCAN and PBEsol and LAK and PBEsol+SOC this cell or the clean one lacks the second, refined self-consistent run, so their difference is less sure. In the transmission's longer slab r²SCAN leaves a force of 0.14 eV/Å on a relaxed atom.", "r²SCAN": 5.0, "PBEsol": 4.0, "LAK": 7.0, "PBEsol+SOC": 3.0}, {"member": "Ti at the Σ5 (310)[001] symmetric tilt boundary of Al (fcc), 3.96 per nm²", "note": "The clean boundary has 0.345 fΩ m² in r²SCAN. In r²SCAN and PBEsol and LAK this cell or the clean one lacks the second, refined self-consistent run, so their difference is less sure.", "r²SCAN": 142.0, "PBEsol": 142.0, "LAK": 144.0}, {"member": "Ti at the Σ5 (310)[001] symmetric tilt boundary of Ir (fcc), 4.28 per nm²", "note": "The clean boundary has 0.789 fΩ m² in r²SCAN. In r²SCAN and PBEsol and LAK and PBEsol+SOC this cell or the clean one lacks the second, refined self-consistent run, so their difference is less sure. In the transmission's longer slab r²SCAN leaves a force of 0.11 eV/Å on a relaxed atom.", "r²SCAN": 23.0, "PBEsol": 23.0, "LAK": 22.0, "PBEsol+SOC": 22.0}, {"member": "Ti at the Σ5 (310)[001] symmetric tilt boundary of Mo (bcc), 3.19 per nm²", "note": "The clean boundary has 0.668 fΩ m² in r²SCAN. In r²SCAN the guest hardly binds to this boundary, if at all, so it wouldn't gather there. Its site lies 4.1 Å from the plane, inside a grain. In r²SCAN and PBEsol and LAK this cell or the clean one lacks the second, refined self-consistent run, so their difference is less sure.", "r²SCAN": 17.0, "PBEsol": 17.0, "LAK": 18.0}, {"member": "Ti at the Σ5 (310)[001] symmetric tilt boundary of Rh (fcc), 4.38 per nm²", "note": "The clean boundary has 0.525 fΩ m² in r²SCAN. In r²SCAN and PBEsol and LAK this cell or the clean one lacks the second, refined self-consistent run, so their difference is less sure. In the transmission's longer slab r²SCAN leaves a force of 0.12 eV/Å on a relaxed atom.", "r²SCAN": 27.0, "PBEsol": 25.0, "LAK": 29.0}, {"member": "Ti at the Σ5 (310)[001] symmetric tilt boundary of W (bcc), 3.15 per nm²", "note": "The clean boundary has 1.13 fΩ m² in r²SCAN. In r²SCAN the guest hardly binds to this boundary, if at all, so it wouldn't gather there. Its site lies 1.2 Å from the plane. In r²SCAN and PBEsol and LAK and PBEsol+SOC this cell or the clean one lacks the second, refined self-consistent run, so their difference is less sure.", "r²SCAN": 12.0, "PBEsol": 13.0, "LAK": 15.0, "PBEsol+SOC": 17.0}, {"member": "Ti at the Σ7 (0001) twist boundary of Ru (hcp), 2.26 per nm²", "note": "The clean boundary has 0.627 fΩ m² in r²SCAN. From its start at the searched site the grains slid by 0.7 Å, and neighbours' distances changed by up to 0.6 Å. So the boundary has changed its form, and the added resistance includes that. In r²SCAN and PBEsol and LAK this cell or the clean one lacks the second, refined self-consistent run, so their difference is less sure.", "r²SCAN": 8.0, "PBEsol": 8.0, "LAK": 9.0}, {"member": "Ti at the Σ7 (21-30)[0001] symmetric tilt boundary of Ru (hcp), 3.28 per nm²", "note": "The clean boundary has 0.576 fΩ m² in r²SCAN. In r²SCAN and PBEsol and LAK this cell or the clean one lacks the second, refined self-consistent run, so their difference is less sure.", "r²SCAN": 21.0, "PBEsol": 20.0, "LAK": 22.0}, {"member": "Ti at the Σ7 (321)[-111] symmetric tilt boundary of Ir (fcc), 3.62 per nm²", "note": "The clean boundary has 0.755 fΩ m² in r²SCAN. In r²SCAN the guest hardly binds to this boundary, if at all, so it wouldn't gather there. Its site lies 1.8 Å from the plane. In r²SCAN and PBEsol and LAK and PBEsol+SOC this cell or the clean one lacks the second, refined self-consistent run, so their difference is less sure.", "r²SCAN": 16.0, "PBEsol": 16.0, "LAK": 14.0, "PBEsol+SOC": 18.0}, {"member": "Ti at the Σ7 (321)[-111] symmetric tilt boundary of Mo (bcc), 2.69 per nm²", "note": "The clean boundary has 0.767 fΩ m² in r²SCAN. In r²SCAN the guest hardly binds to this boundary, if at all, so it wouldn't gather there. Its site lies 0.8 Å from the plane. In r²SCAN and PBEsol and LAK this cell or the clean one lacks the second, refined self-consistent run, so their difference is less sure. In the transmission's longer slab r²SCAN leaves a force of 0.11 eV/Å on a relaxed atom.", "r²SCAN": 13.0, "PBEsol": 13.0, "LAK": 13.0}, {"member": "Ti at the Σ7 (321)[-111] symmetric tilt boundary of Rh (fcc), 3.7 per nm²", "note": "The clean boundary has 0.503 fΩ m² in r²SCAN. In r²SCAN the guest hardly binds to this boundary, if at all, so it wouldn't gather there. Its site lies 1.8 Å from the plane. In r²SCAN and PBEsol and LAK this cell or the clean one lacks the second, refined self-consistent run, so their difference is less sure.", "r²SCAN": 25.0, "PBEsol": 25.0, "LAK": 26.0}, {"member": "Ti at the Σ9 (114)[1-10] symmetric tilt boundary of Ir (fcc), 3.19 per nm²", "note": "The clean boundary has 0.55 fΩ m² in r²SCAN. Few or none of the search's random starts led straight to this form, so a lower one may well exist. In r²SCAN and PBEsol and LAK and PBEsol+SOC this cell or the clean one lacks the second, refined self-consistent run, so their difference is less sure.", "r²SCAN": 35.0, "PBEsol": 34.0, "LAK": 35.0, "PBEsol+SOC": 33.0}, {"member": "Ti at the Σ9 (114)[1-10] symmetric tilt boundary of Mo (bcc), 2.37 per nm²", "note": "The clean boundary has 0.891 fΩ m² in r²SCAN. In r²SCAN and PBEsol and LAK this cell or the clean one lacks the second, refined self-consistent run, so their difference is less sure.", "r²SCAN": -2.0, "PBEsol": -2.0, "LAK": -3.0}, {"member": "Ti at the Σ9 (114)[1-10] symmetric tilt boundary of Rh (fcc), 3.26 per nm²", "note": "The clean boundary has 0.41 fΩ m² in r²SCAN. In r²SCAN and PBEsol and LAK this cell or the clean one lacks the second, refined self-consistent run, so their difference is less sure.", "r²SCAN": 34.0, "PBEsol": 34.0, "LAK": 34.0}, {"member": "Ti at the Σ9 (114)[1-10] symmetric tilt boundary of W (bcc), 2.35 per nm²", "note": "The clean boundary has 1.32 fΩ m² in r²SCAN. In r²SCAN and PBEsol and LAK and PBEsol+SOC this cell or the clean one lacks the second, refined self-consistent run, so their difference is less sure. In the transmission's longer slab r²SCAN leaves a force of 0.11 eV/Å on a relaxed atom.", "r²SCAN": -3.0, "PBEsol": -3.0, "LAK": -3.0, "PBEsol+SOC": -5.0}, {"member": "Ti at the Σ9 (221)[1-10] symmetric tilt boundary of Ir (fcc), 2.25 per nm²", "note": "The clean boundary has 0.634 fΩ m² in r²SCAN. In r²SCAN and PBEsol and LAK and PBEsol+SOC this cell or the clean one lacks the second, refined self-consistent run, so their difference is less sure.", "r²SCAN": 25.0, "PBEsol": 25.0, "LAK": 26.0, "PBEsol+SOC": 22.0}, {"member": "Ti at the Σ9 (221)[1-10] symmetric tilt boundary of Mo (bcc), 3.36 per nm²", "note": "The clean boundary has 0.894 fΩ m² in r²SCAN. In r²SCAN and PBEsol and LAK this cell or the clean one lacks the second, refined self-consistent run, so their difference is less sure. In the transmission's longer slab r²SCAN leaves a force of 0.10 eV/Å on a relaxed atom.", "r²SCAN": -9.0, "PBEsol": -7.0, "LAK": -10.0}, {"member": "Ti at the Σ9 (221)[1-10] symmetric tilt boundary of Rh (fcc), 2.31 per nm²", "note": "The clean boundary has 0.404 fΩ m² in r²SCAN. In r²SCAN and PBEsol and LAK this cell or the clean one lacks the second, refined self-consistent run, so their difference is less sure.", "r²SCAN": 29.0, "PBEsol": 28.0, "LAK": 30.0}, {"member": "Ti at the Σ9 (221)[1-10] symmetric tilt boundary of W (bcc), 1.11 per nm²", "note": "The clean boundary has 1.84 fΩ m² in r²SCAN. In r²SCAN and PBEsol and LAK and PBEsol+SOC this cell or the clean one lacks the second, refined self-consistent run, so their difference is less sure. In the transmission's longer slab r²SCAN leaves a force of 0.15 eV/Å on a relaxed atom.", "r²SCAN": 2.0, "PBEsol": 2.0, "LAK": 1.0, "PBEsol+SOC": 3.0}, {"member": "Ti in place of Al at the (101)[010] symmetric tilt boundary of CuAl2 (θ phase), 4.34 per nm²", "note": "The clean boundary has 0.669 fΩ m² in r²SCAN. In r²SCAN and PBEsol and LAK this cell or the clean one lacks the second, refined self-consistent run, so their difference is less sure.", "r²SCAN": 98.0, "PBEsol": 95.0, "LAK": 100.0}, {"member": "Ti in place of Al at the (112)[1-10] symmetric tilt boundary of CuAl2 (θ phase), 1.21 per nm²", "note": "The clean boundary has 0.588 fΩ m² in r²SCAN. Its disturbed atoms lie in separate layers, or spread over more than 9 Å, so it may include a fault beside the named boundary, and its values are those of the whole. Few or none of the search's random starts led straight to this form, so a lower one may well exist. In r²SCAN and PBEsol and LAK this cell or the clean one lacks the second, refined self-consistent run, so their difference is less sure.", "r²SCAN": 40.0, "PBEsol": 44.0, "LAK": 39.0}, {"member": "Ti in place of Al at the (211) twin boundary of CuAl2 (θ phase), 2.71 per nm²", "note": "The clean boundary has 0.914 fΩ m² in r²SCAN. Its disturbed atoms lie in separate layers, or spread over more than 9 Å, so it may include a fault beside the named boundary, and its values are those of the whole. From its start at the searched site the grains slid by 0.5 Å, and neighbours' distances changed by up to 0.2 Å. So the boundary has changed its form, and the added resistance includes that. In r²SCAN and PBEsol and LAK this cell or the clean one lacks the second, refined self-consistent run, so their difference is less sure.", "r²SCAN": 23.0, "PBEsol": 23.0, "LAK": 21.0}, {"member": "Ti in place of Al at the Σ11 (113)[1-10] symmetric tilt boundary of Al3Sc (L12), 1.81 per nm²", "r²SCAN": -13.0, "PBEsol": -3.0, "LDA": 5.0}, {"member": "Ti in place of Al at the Σ3 (111)[1-10] symmetric tilt boundary of NiAl (CsCl type), 3.52 per nm²", "note": "The clean boundary has 0.7 fΩ m² in r²SCAN. In r²SCAN and PBEsol and LAK this cell or the clean one lacks the second, refined self-consistent run, so their difference is less sure.", "r²SCAN": 33.0, "PBEsol": 35.0, "LAK": 30.0}, {"member": "Ti in place of Al at the Σ3 (111)[1-10] symmetric tilt boundary of RuAl (CsCl type), 3.24 per nm²", "note": "The clean boundary has 1.5 fΩ m² in r²SCAN. In r²SCAN the guest hardly binds to this boundary, if at all, so it wouldn't gather there. Its site lies 2.0 Å from the plane. In r²SCAN and PBEsol and LAK this cell or the clean one lacks the second, refined self-consistent run, so their difference is less sure.", "r²SCAN": -2.0, "PBEsol": -4.0, "LAK": -1.0}, {"member": "Ti in place of Al at the Σ3 (112)[1-10] symmetric tilt boundary of Al3Sc (L12), 1.22 per nm²", "note": "The clean boundary has 1.78 fΩ m² in r²SCAN. In r²SCAN and PBEsol and LAK this cell or the clean one lacks the second, refined self-consistent run, so their difference is less sure. In the transmission's longer slab r²SCAN leaves a force of 0.10 eV/Å on a relaxed atom.", "r²SCAN": -2.0, "PBEsol": -1.0, "LAK": -1.0}, {"member": "Ti in place of Al at the Σ3 (112)[1-10] symmetric tilt boundary of NiAl (CsCl type), 2.49 per nm²", "note": "The clean boundary has 0.291 fΩ m² in r²SCAN. In r²SCAN and PBEsol and LAK this cell or the clean one lacks the second, refined self-consistent run, so their difference is less sure.", "r²SCAN": 92.0, "PBEsol": 98.0, "LAK": 83.0}, {"member": "Ti in place of Al at the Σ3 (112)[1-10] symmetric tilt boundary of RuAl (CsCl type), 2.29 per nm²", "note": "The clean boundary has 0.655 fΩ m² in r²SCAN. In r²SCAN and PBEsol and LAK this cell or the clean one lacks the second, refined self-consistent run, so their difference is less sure.", "r²SCAN": 3.0, "PBEsol": 4.0, "LAK": 2.0}, {"member": "Ti in place of Al at the Σ5 (210)[001] symmetric tilt boundary of Al3Sc (L12), 2.68 per nm²", "r²SCAN": 51.0, "PBEsol": 60.0, "LDA": 77.0}, {"member": "Ti in place of Al at the Σ5 (210)[001] symmetric tilt boundary of NiAl (CsCl type), 2.73 per nm²", "note": "The clean boundary has 0.817 fΩ m² in r²SCAN. In r²SCAN and PBEsol and LAK this cell or the clean one lacks the second, refined self-consistent run, so their difference is less sure.", "r²SCAN": 22.0, "PBEsol": 24.0, "LAK": 21.0}, {"member": "Ti in place of Al at the Σ5 (210)[001] symmetric tilt boundary of RuAl (CsCl type), 2.51 per nm²", "note": "The clean boundary has 1.81 fΩ m² in r²SCAN. In r²SCAN the guest hardly binds to this boundary, if at all, so it wouldn't gather there. Its site lies 2.0 Å from the plane. In r²SCAN and PBEsol and LAK this cell or the clean one lacks the second, refined self-consistent run, so their difference is less sure. In the transmission's longer slab r²SCAN leaves a force of 0.16 eV/Å on a relaxed atom.", "r²SCAN": 6.0, "PBEsol": 5.0, "LAK": 8.0}, {"member": "Ti in place of Al at the Σ5 (310)[001] symmetric tilt boundary of Al3Sc (L12), 1.89 per nm²", "r²SCAN": 4.0, "PBEsol": 5.0, "LDA": 5.0}, {"member": "Ti in place of Al at the Σ5 (310)[001] symmetric tilt boundary of CuAl2 (θ phase), 2.2 per nm²", "note": "The clean boundary has 0.502 fΩ m² in r²SCAN. Its disturbed atoms lie in separate layers, or spread over more than 9 Å, so it may include a fault beside the named boundary, and its values are those of the whole. In r²SCAN and PBEsol and LAK this cell or the clean one lacks the second, refined self-consistent run, so their difference is less sure.", "r²SCAN": 66.0, "PBEsol": 81.0, "LAK": 61.0}, {"member": "Ti in place of Al at the Σ5 (310)[001] symmetric tilt boundary of NiAl (CsCl type), 3.86 per nm²", "note": "The clean boundary has 0.575 fΩ m² in r²SCAN. From its start at the searched site the grains slid by 0.4 Å, and neighbours' distances changed by up to 0.6 Å. So the boundary has changed its form, and the added resistance includes that. In r²SCAN and PBEsol and LAK this cell or the clean one lacks the second, refined self-consistent run, so their difference is less sure.", "r²SCAN": 56.0, "PBEsol": 53.0, "LAK": 57.0}, {"member": "Ti in place of Al at the Σ5 (310)[001] symmetric tilt boundary of RuAl (CsCl type), 3.55 per nm²", "note": "The clean boundary has 2.39 fΩ m² in r²SCAN. In r²SCAN the guest hardly binds to this boundary, if at all, so it wouldn't gather there. Its site lies 3.3 Å from the plane, inside a grain. In r²SCAN and PBEsol and LAK this cell or the clean one lacks the second, refined self-consistent run, so their difference is less sure. In the transmission's longer slab r²SCAN leaves a force of 0.12 eV/Å on a relaxed atom.", "r²SCAN": 5.0, "PBEsol": 5.0, "LAK": 6.0}, {"member": "Ti in place of Al at the Σ7 (321)[-111] symmetric tilt boundary of NiAl (CsCl type), 3.26 per nm²", "note": "The clean boundary has 0.739 fΩ m² in r²SCAN. In r²SCAN and PBEsol and LAK this cell or the clean one lacks the second, refined self-consistent run, so their difference is less sure.", "r²SCAN": 46.0, "PBEsol": 46.0, "LAK": 42.0}, {"member": "Ti in place of Al at the Σ7 (321)[-111] symmetric tilt boundary of RuAl (CsCl type), 3.0 per nm²", "note": "The clean boundary has 1.12 fΩ m² in r²SCAN. In r²SCAN the guest hardly binds to this boundary, if at all, so it wouldn't gather there. Its site lies 3.0 Å from the plane, inside a grain. In r²SCAN and PBEsol and LAK this cell or the clean one lacks the second, refined self-consistent run, so their difference is less sure.", "r²SCAN": 34.0, "PBEsol": 34.0, "LAK": 35.0}, {"member": "Ti in place of Al at the Σ9 (221)[1-10] symmetric tilt boundary of NiAl (CsCl type), 4.06 per nm²", "note": "The clean boundary has 1.11 fΩ m² in r²SCAN. Few or none of the search's random starts led straight to this form, so a lower one may well exist. In r²SCAN and PBEsol and LAK this cell or the clean one lacks the second, refined self-consistent run, so their difference is less sure.", "r²SCAN": 22.0, "PBEsol": 24.0, "LAK": 21.0}, {"member": "Ti in place of Al at the Σ9 (221)[1-10] symmetric tilt boundary of RuAl (CsCl type), 3.75 per nm²", "note": "The clean boundary has 0.85 fΩ m² in r²SCAN. In r²SCAN the guest hardly binds to this boundary, if at all, so it wouldn't gather there. Its site lies 0.1 Å from the plane. In r²SCAN and PBEsol and LAK this cell or the clean one lacks the second, refined self-consistent run, so their difference is less sure.", "r²SCAN": 21.0, "PBEsol": 22.0, "LAK": 16.0}, {"member": "Ti in place of Co at the Σ11 (113)[1-10] symmetric tilt boundary of CoSi2 (fluorite), 2.13 per nm²", "note": "The clean boundary has 1.99 fΩ m² in r²SCAN. From its start at the searched site the grains slid by 0.2 Å, and neighbours' distances changed by up to 1.0 Å. So the boundary has changed its form, and the added resistance includes that. In r²SCAN and PBEsol and LAK this cell or the clean one lacks the second, refined self-consistent run, so their difference is less sure.", "r²SCAN": 12.0, "PBEsol": 11.0, "LAK": 12.0}, {"member": "Ti in place of Co at the Σ3 (112)[1-10] symmetric tilt boundary of CoSi2 (fluorite), 2.89 per nm²", "note": "The clean boundary has 1.71 fΩ m² in r²SCAN. In r²SCAN and PBEsol and LAK this cell or the clean one lacks the second, refined self-consistent run, so their difference is less sure.", "r²SCAN": 13.0, "PBEsol": 17.0, "LAK": 10.0}, {"member": "Ti in place of Co at the Σ5 (310)[001] symmetric tilt boundary of CoSi2 (fluorite), 1.12 per nm²", "note": "The clean boundary has 2.35 fΩ m² in r²SCAN. Few or none of the search's random starts led straight to this form, so a lower one may well exist. The dilute search set a lower form aside, since the host changed in it or the guest left. In r²SCAN and PBEsol and LAK this cell or the clean one lacks the second, refined self-consistent run, so their difference is less sure.", "r²SCAN": 8.0, "PBEsol": 8.0, "LAK": 7.0}, {"member": "Ti in place of Co at the Σ9 (221)[1-10] symmetric tilt boundary of CoSi2 (fluorite), 2.36 per nm²", "note": "The clean boundary has 1.98 fΩ m² in r²SCAN. From its start at the searched site the grains slid by 0.5 Å, and neighbours' distances changed by up to 1.0 Å. So the boundary has changed its form, and the added resistance includes that. In r²SCAN and PBEsol and LAK this cell or the clean one lacks the second, refined self-consistent run, so their difference is less sure.", "r²SCAN": 21.0, "PBEsol": 21.0, "LAK": 19.0}, {"member": "Ti in place of Cu at the (101)[010] symmetric tilt boundary of CuAl2 (θ phase), 1.08 per nm²", "note": "The clean boundary has 0.669 fΩ m² in r²SCAN. In r²SCAN and PBEsol and LAK this cell or the clean one lacks the second, refined self-consistent run, so their difference is less sure.", "r²SCAN": 28.0, "PBEsol": 26.0, "LAK": 30.0}, {"member": "Ti in place of Cu at the (112)[1-10] symmetric tilt boundary of CuAl2 (θ phase), 1.21 per nm²", "note": "The clean boundary has 0.588 fΩ m² in r²SCAN. Its disturbed atoms lie in separate layers, or spread over more than 9 Å, so it may include a fault beside the named boundary, and its values are those of the whole. Few or none of the search's random starts led straight to this form, so a lower one may well exist. In r²SCAN and PBEsol and LAK this cell or the clean one lacks the second, refined self-consistent run, so their difference is less sure.", "r²SCAN": 35.0, "PBEsol": 42.0, "LAK": 33.0}, {"member": "Ti in place of Cu at the (211) twin boundary of CuAl2 (θ phase), 2.71 per nm²", "note": "The clean boundary has 0.914 fΩ m² in r²SCAN. Its disturbed atoms lie in separate layers, or spread over more than 9 Å, so it may include a fault beside the named boundary, and its values are those of the whole. The dilute search set a lower form aside, since the host changed in it or the guest left. From its start at the searched site the grains slid by 0.4 Å, and neighbours' distances changed by up to 0.3 Å. So the boundary has changed its form, and the added resistance includes that. In r²SCAN and PBEsol and LAK this cell or the clean one lacks the second, refined self-consistent run, so their difference is less sure.", "r²SCAN": 25.0, "PBEsol": 28.0, "LAK": 22.0}, {"member": "Ti in place of Cu at the Σ5 (310)[001] symmetric tilt boundary of CuAl2 (θ phase), 1.1 per nm²", "note": "The clean boundary has 0.502 fΩ m² in r²SCAN. Its disturbed atoms lie in separate layers, or spread over more than 9 Å, so it may include a fault beside the named boundary, and its values are those of the whole. The dilute search set a lower form aside, since the host changed in it or the guest left. In r²SCAN and PBEsol and LAK this cell or the clean one lacks the second, refined self-consistent run, so their difference is less sure.", "r²SCAN": 53.0, "PBEsol": 60.0, "LAK": 51.0}, {"member": "Ti in place of Mo at the (112)[1-10] symmetric tilt boundary of MoSi2 (C11b), 2.44 per nm²", "note": "The clean boundary has 14.8 fΩ m² in r²SCAN. In r²SCAN and PBEsol and LAK this cell or the clean one lacks the second, refined self-consistent run, so their difference is less sure. That matters more in this crystal. In the transmission's longer slab r²SCAN leaves a force of 0.11 eV/Å on a relaxed atom. In r²SCAN, PBEsol and LAK: a crystal has few channels. ", "r²SCAN": 82.0, "PBEsol": 90.0, "LAK": 83.0}, {"member": "Ti in place of Ni at the (011) twin boundary of NiSi (MnP type), 3.01 per nm²", "note": "The clean boundary has 1.84 fΩ m² in r²SCAN. The methods differ by more than twofold on what the guest adds, so its size is unsettled. In r²SCAN and PBEsol and LAK this cell or the clean one lacks the second, refined self-consistent run, so their difference is less sure.", "r²SCAN": -9.0, "PBEsol": -5.0, "LAK": -12.0}, {"member": "Ti in place of Ni at the (101) twin boundary of NiSi (MnP type), 0.99 per nm²", "note": "The clean boundary has 1.67 fΩ m² in r²SCAN. Few or none of the search's random starts led straight to this form, so a lower one may well exist. In r²SCAN and PBEsol and LAK this cell or the clean one lacks the second, refined self-consistent run, so their difference is less sure. In LAK: a crystal's potential in the slab strays from its bulk's by over 0.15 eV somewhere, so the slab may be too short.", "r²SCAN": 2.0, "PBEsol": 2.0, "LAK": 1.0}, {"member": "Ti in place of Ni at the (110) twin boundary of NiSi (MnP type), 2.94 per nm²", "note": "The clean boundary has 1.17 fΩ m² in r²SCAN. In r²SCAN and PBEsol and LAK this cell or the clean one lacks the second, refined self-consistent run, so their difference is less sure.", "r²SCAN": 77.0, "PBEsol": 74.0, "LAK": 84.0}, {"member": "Ti in place of Ni at the (111) twin boundary of NiSi (MnP type), 2.63 per nm²", "note": "The clean boundary has 1.55 fΩ m² in r²SCAN. In r²SCAN and PBEsol and LAK this cell or the clean one lacks the second, refined self-consistent run, so their difference is less sure.", "r²SCAN": 51.0, "PBEsol": 58.0, "LAK": 47.0}, {"member": "Ti in place of Ni at the Σ3 (111)[1-10] symmetric tilt boundary of NiAl (CsCl type), 3.52 per nm²", "note": "The clean boundary has 0.7 fΩ m² in r²SCAN. From its start at the searched site the grains slid by 0.3 Å, and neighbours' distances changed by up to 0.9 Å. So the boundary has changed its form, and the added resistance includes that. In r²SCAN and PBEsol and LAK this cell or the clean one lacks the second, refined self-consistent run, so their difference is less sure.", "r²SCAN": 140.0, "PBEsol": 137.0, "LAK": 141.0}, {"member": "Ti in place of Ni at the Σ3 (112)[1-10] symmetric tilt boundary of NiAl (CsCl type), 2.49 per nm²", "note": "The clean boundary has 0.291 fΩ m² in r²SCAN. In r²SCAN and PBEsol and LAK this cell or the clean one lacks the second, refined self-consistent run, so their difference is less sure.", "r²SCAN": 138.0, "PBEsol": 137.0, "LAK": 134.0}, {"member": "Ti in place of Ni at the Σ5 (210)[001] symmetric tilt boundary of NiAl (CsCl type), 2.73 per nm²", "note": "The clean boundary has 0.817 fΩ m² in r²SCAN. In r²SCAN and PBEsol and LAK this cell or the clean one lacks the second, refined self-consistent run, so their difference is less sure.", "r²SCAN": 74.0, "PBEsol": 75.0, "LAK": 75.0}, {"member": "Ti in place of Ni at the Σ5 (310)[001] symmetric tilt boundary of NiAl (CsCl type), 3.86 per nm²", "note": "The clean boundary has 0.575 fΩ m² in r²SCAN. In r²SCAN and PBEsol and LAK this cell or the clean one lacks the second, refined self-consistent run, so their difference is less sure.", "r²SCAN": 94.0, "PBEsol": 98.0, "LAK": 93.0}, {"member": "Ti in place of Ni at the Σ7 (321)[-111] symmetric tilt boundary of NiAl (CsCl type), 3.26 per nm²", "note": "The clean boundary has 0.739 fΩ m² in r²SCAN. In r²SCAN and PBEsol and LAK this cell or the clean one lacks the second, refined self-consistent run, so their difference is less sure.", "r²SCAN": 44.0, "PBEsol": 47.0, "LAK": 37.0}, {"member": "Ti in place of Ni at the Σ9 (221)[1-10] symmetric tilt boundary of NiAl (CsCl type), 4.06 per nm²", "note": "The clean boundary has 1.11 fΩ m² in r²SCAN. Few or none of the search's random starts led straight to this form, so a lower one may well exist. In r²SCAN and PBEsol and LAK this cell or the clean one lacks the second, refined self-consistent run, so their difference is less sure.", "r²SCAN": 8.0, "PBEsol": 7.0, "LAK": 7.0}, {"member": "Ti in place of Ru at the Σ3 (111)[1-10] symmetric tilt boundary of RuAl (CsCl type), 3.24 per nm²", "note": "The clean boundary has 1.5 fΩ m² in r²SCAN. In r²SCAN and PBEsol and LAK this cell or the clean one lacks the second, refined self-consistent run, so their difference is less sure.", "r²SCAN": 51.0, "PBEsol": 47.0, "LAK": 54.0}, {"member": "Ti in place of Ru at the Σ3 (112)[1-10] symmetric tilt boundary of RuAl (CsCl type), 2.29 per nm²", "note": "The clean boundary has 0.655 fΩ m² in r²SCAN. From its start at the searched site the grains slid by 0.4 Å, and neighbours' distances changed by up to 0.3 Å. So the boundary has changed its form, and the added resistance includes that. In r²SCAN and PBEsol and LAK this cell or the clean one lacks the second, refined self-consistent run, so their difference is less sure.", "r²SCAN": 70.0, "PBEsol": 74.0, "LAK": 66.0}, {"member": "Ti in place of Ru at the Σ5 (210)[001] symmetric tilt boundary of RuAl (CsCl type), 2.51 per nm²", "note": "The clean boundary has 1.81 fΩ m² in r²SCAN. From its start at the searched site the grains slid by 0.9 Å, and neighbours' distances changed by up to 0.8 Å. So the boundary has changed its form, and the added resistance includes that. In r²SCAN and PBEsol and LAK this cell or the clean one lacks the second, refined self-consistent run, so their difference is less sure. In the transmission's longer slab r²SCAN leaves a force of 0.16 eV/Å on a relaxed atom.", "r²SCAN": 50.0, "PBEsol": 50.0, "LAK": 50.0}, {"member": "Ti in place of Ru at the Σ5 (310)[001] symmetric tilt boundary of RuAl (CsCl type), 3.55 per nm²", "note": "The clean boundary has 2.39 fΩ m² in r²SCAN. In r²SCAN and PBEsol and LAK this cell or the clean one lacks the second, refined self-consistent run, so their difference is less sure. In the transmission's longer slab r²SCAN leaves a force of 0.11 eV/Å on a relaxed atom.", "r²SCAN": 13.0, "PBEsol": 15.0, "LAK": 12.0}, {"member": "Ti in place of Ru at the Σ7 (321)[-111] symmetric tilt boundary of RuAl (CsCl type), 3.0 per nm²", "note": "The clean boundary has 1.12 fΩ m² in r²SCAN. From its start at the searched site the grains slid by 0.3 Å, and neighbours' distances changed by up to 0.7 Å. So the boundary has changed its form, and the added resistance includes that. In r²SCAN and PBEsol and LAK this cell or the clean one lacks the second, refined self-consistent run, so their difference is less sure.", "r²SCAN": 32.0, "PBEsol": 33.0, "LAK": 31.0}, {"member": "Ti in place of Ru at the Σ9 (221)[1-10] symmetric tilt boundary of RuAl (CsCl type), 3.75 per nm²", "note": "The clean boundary has 0.85 fΩ m² in r²SCAN. In r²SCAN and PBEsol and LAK this cell or the clean one lacks the second, refined self-consistent run, so their difference is less sure.", "r²SCAN": 62.0, "PBEsol": 65.0, "LAK": 59.0}, {"member": "Ti in place of Sc at the Σ11 (113)[1-10] symmetric tilt boundary of Al3Sc (L12), 1.81 per nm²", "note": "The clean boundary has 1.74 fΩ m² in r²SCAN. In r²SCAN and PBEsol and LAK this cell or the clean one lacks the second, refined self-consistent run, so their difference is less sure.", "r²SCAN": -3.0, "PBEsol": -2.0, "LAK": -4.0}, {"member": "Ti in place of Sc at the Σ3 (112)[1-10] symmetric tilt boundary of Al3Sc (L12), 1.22 per nm²", "note": "The clean boundary has 1.78 fΩ m² in r²SCAN. In r²SCAN and PBEsol and LAK this cell or the clean one lacks the second, refined self-consistent run, so their difference is less sure. In the transmission's longer slab r²SCAN leaves a force of 0.10 eV/Å on a relaxed atom.", "r²SCAN": 2.0, "PBEsol": 2.0, "LAK": 2.0}, {"member": "Ti in place of Sc at the Σ5 (210)[001] symmetric tilt boundary of Al3Sc (L12), 2.68 per nm²", "note": "The clean boundary has 1.54 fΩ m² in r²SCAN. In r²SCAN and PBEsol and LAK this cell or the clean one lacks the second, refined self-consistent run, so their difference is less sure.", "r²SCAN": 9.0, "PBEsol": 11.0, "LAK": 7.0}, {"member": "Ti in place of Sc at the Σ5 (310)[001] symmetric tilt boundary of Al3Sc (L12), 1.89 per nm²", "note": "The clean boundary has 1.79 fΩ m² in r²SCAN. In r²SCAN and PBEsol and LAK this cell or the clean one lacks the second, refined self-consistent run, so their difference is less sure.", "r²SCAN": -3.0, "PBEsol": -3.0, "LAK": -3.0}, {"member": "Ti in place of Si at the (011) twin boundary of NiSi (MnP type), 3.01 per nm²", "note": "The clean boundary has 1.84 fΩ m² in r²SCAN. In r²SCAN the guest hardly binds to this boundary, if at all, so it wouldn't gather there. Its site lies 1.1 Å from the plane. From its start at the searched site the grains slid by 0.9 Å, and neighbours' distances changed by up to 0.5 Å. So the boundary has changed its form, and the added resistance includes that. In r²SCAN and PBEsol and LAK this cell or the clean one lacks the second, refined self-consistent run, so their difference is less sure.", "r²SCAN": 41.0, "PBEsol": 39.0, "LAK": 41.0}, {"member": "Ti in place of Si at the (011) twin boundary of TiSi2 (C54), 3.53 per nm²", "note": "The clean boundary has 0.827 fΩ m² in r²SCAN. In r²SCAN and PBEsol and LAK this cell or the clean one lacks the second, refined self-consistent run, so their difference is less sure.", "r²SCAN": 107.0, "PBEsol": 117.0, "LAK": 110.0}, {"member": "Ti in place of Si at the (101) twin boundary of NiSi (MnP type), 1.98 per nm²", "note": "The clean boundary has 1.67 fΩ m² in r²SCAN. Few or none of the search's random starts led straight to this form, so a lower one may well exist. In r²SCAN and PBEsol and LAK this cell or the clean one lacks the second, refined self-consistent run, so their difference is less sure.", "r²SCAN": 27.0, "PBEsol": 29.0, "LAK": 26.0}, {"member": "Ti in place of Si at the (101) twin boundary of TiSi2 (C54), 2.49 per nm²", "note": "The clean boundary has 0.982 fΩ m² in r²SCAN. In r²SCAN and PBEsol and LAK this cell or the clean one lacks the second, refined self-consistent run, so their difference is less sure.", "r²SCAN": 136.0, "PBEsol": 138.0, "LAK": 139.0}, {"member": "Ti in place of Si at the (110) twin boundary of NiSi (MnP type), 2.94 per nm²", "note": "The clean boundary has 1.17 fΩ m² in r²SCAN. In r²SCAN and PBEsol and LAK this cell or the clean one lacks the second, refined self-consistent run, so their difference is less sure.", "r²SCAN": 47.0, "PBEsol": 44.0, "LAK": 49.0}, {"member": "Ti in place of Si at the (111) twin boundary of NiSi (MnP type), 2.63 per nm²", "note": "The clean boundary has 1.55 fΩ m² in r²SCAN. From its start at the searched site the grains slid by 0.6 Å, and neighbours' distances changed by up to 0.5 Å. So the boundary has changed its form, and the added resistance includes that. In r²SCAN and PBEsol and LAK this cell or the clean one lacks the second, refined self-consistent run, so their difference is less sure.", "r²SCAN": 30.0, "PBEsol": 31.0, "LAK": 29.0}, {"member": "Ti in place of Si at the (112)[1-10] symmetric tilt boundary of MoSi2 (C11b), 1.22 per nm²", "note": "The clean boundary has 14.8 fΩ m² in r²SCAN. In r²SCAN and PBEsol and LAK this cell or the clean one lacks the second, refined self-consistent run, so their difference is less sure. That matters more in this crystal. In the transmission's longer slab r²SCAN leaves a force of 0.10 eV/Å on a relaxed atom. In r²SCAN, PBEsol and LAK: a crystal has few channels. ", "r²SCAN": -13.0, "PBEsol": -19.0, "LAK": -9.0}, {"member": "Ti in place of Si at the (113) twin boundary of TiSi2 (C54), 2.79 per nm²", "note": "The clean boundary has 1.67 fΩ m² in r²SCAN. In r²SCAN and PBEsol and LAK this cell or the clean one lacks the second, refined self-consistent run, so their difference is less sure.", "r²SCAN": 11.0, "PBEsol": 12.0, "LAK": 10.0}, {"member": "Ti in place of Si at the (131) twin boundary of TiSi2 (C54), 2.74 per nm²", "note": "The clean boundary has 1.94 fΩ m² in r²SCAN. In r²SCAN and PBEsol and LAK this cell or the clean one lacks the second, refined self-consistent run, so their difference is less sure.", "r²SCAN": 42.0, "PBEsol": 44.0, "LAK": 42.0}, {"member": "Ti in place of Si at the Σ11 (113)[1-10] symmetric tilt boundary of CoSi2 (fluorite), 2.13 per nm²", "note": "The clean boundary has 1.99 fΩ m² in r²SCAN. In r²SCAN and PBEsol and LAK this cell or the clean one lacks the second, refined self-consistent run, so their difference is less sure.", "r²SCAN": 36.0, "PBEsol": 37.0, "LAK": 35.0}, {"member": "Ti in place of Si at the Σ3 (112)[1-10] symmetric tilt boundary of CoSi2 (fluorite), 2.89 per nm²", "note": "The clean boundary has 1.71 fΩ m² in r²SCAN. In r²SCAN and PBEsol and LAK this cell or the clean one lacks the second, refined self-consistent run, so their difference is less sure.", "r²SCAN": -2.0, "PBEsol": 0.0, "LAK": -2.0}, {"member": "Ti in place of Si at the Σ5 (310)[001] symmetric tilt boundary of CoSi2 (fluorite), 1.12 per nm²", "note": "The clean boundary has 2.35 fΩ m² in r²SCAN. Few or none of the search's random starts led straight to this form, so a lower one may well exist. In r²SCAN and PBEsol and LAK this cell or the clean one lacks the second, refined self-consistent run, so their difference is less sure.", "r²SCAN": 10.0, "PBEsol": 9.0, "LAK": 10.0}, {"member": "Ti in place of Si at the Σ9 (221)[1-10] symmetric tilt boundary of CoSi2 (fluorite), 2.36 per nm²", "note": "The clean boundary has 1.98 fΩ m² in r²SCAN. From its start at the searched site the grains slid by 0.1 Å, and neighbours' distances changed by up to 1.0 Å. So the boundary has changed its form, and the added resistance includes that. In r²SCAN and PBEsol and LAK this cell or the clean one lacks the second, refined self-consistent run, so their difference is less sure.", "r²SCAN": 31.0, "PBEsol": 31.0, "LAK": 30.0}], "agreement": {"margin": 3.0, "PBEsol against r²SCAN": {"on_each_member's_sign": {"agree": 122, "disagree": 0, "too_close_to_tell": 16}, "on_each_pair's_order": {"agree": 8792, "disagree": 13, "too_close_to_tell": 648}, "mean_difference": 0.833, "mean_absolute_difference_as_percent_of_the_mean_size": 4.5, "mean_absolute_difference_in_changes_between_members_as_percent_of_their_mean_size": 5.2}, "LAK against r²SCAN": {"on_each_member's_sign": {"agree": 119, "disagree": 0, "too_close_to_tell": 15}, "on_each_pair's_order": {"agree": 8303, "disagree": 4, "too_close_to_tell": 604}, "mean_difference": -1.13, "mean_absolute_difference_as_percent_of_the_mean_size": 3.7, "mean_absolute_difference_in_changes_between_members_as_percent_of_their_mean_size": 4.2}, "PBEsol+SOC against r²SCAN": {"on_each_member's_sign": {"agree": 11, "disagree": 0, "too_close_to_tell": 4}, "on_each_pair's_order": {"agree": 90, "disagree": 1, "too_close_to_tell": 14}, "mean_difference": -6.0, "mean_absolute_difference_as_percent_of_the_mean_size": 24.7, "mean_absolute_difference_in_changes_between_members_as_percent_of_their_mean_size": 31.7}, "LDA against r²SCAN": {"on_each_member's_sign": {"agree": 3, "disagree": 1}, "on_each_pair's_order": {"agree": 5, "disagree": 0, "too_close_to_tell": 1}, "mean_difference": 13.8, "mean_absolute_difference_as_percent_of_the_mean_size": 13.5, "mean_absolute_difference_in_changes_between_members_as_percent_of_their_mean_size": 7.5}}}]}